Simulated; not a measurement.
{"material": "Bi in Ag at 500 K", "family": "solutes at the grain boundaries of a chip's metals", "design": {"metal": "Ag", "solute": "Bi", "kelvin": 500}, "subject": "A solute's segregation to high-angle grain boundaries of a metal", "method": "The DFT code: r²SCAN with PAW at 420 eV and Gaussian smearing of 0.2 eV, extrapolated to none, with spin where the host is Ni, and a starting spin on solutes that may keep one. One solute lies in a cube of 108 atoms, or at one of three high-angle boundaries in a periodic bicrystal of 88 to 100. The learned potential PET-OMat (or PET-MAD, for O and F in Ni) picks up to four sites at each, and DFT relaxes them. The boundaries' widths, the harmonic vibrations and the thermal expansion come from such a potential. White and Coghlan's isotherm combines the sites. Each energy is corrected, from DFT's stress, for the strain that the cell would release if the grain could swell or the boundary widen. The boundary's stiffness is the potential's.", "check_against_measurements": {"summary": "Fourteen pairs, eleven in Cu or Ni and one each in Al, Pt and Nb, were compared with tracer diffusion, Auger spectra, microanalysis and boundary energies (among them Divinski and co-workers' on Ag, Bi, Ge and Ni in Cu), whose methods can differ by 0.3 eV, and by 0.9 for Fe in Cu. The change between two solutes, which was tested only in Cu and Ni, was 0.28 eV off, against 0.46 for predicting no change (in Cu alone, 0.27 against 0.34), with 17 of 18 large changes in the right direction, and our values were on average 0.2 eV too strong, and up to 0.5, or 0.7 for Co in Nb, a metal that isn't offered because one of our boundaries in it is unsound. The measured values were about 0.6 of ours, so the error grows with the strength, and none stronger than −1.1 eV was checked outside Fe. In Fe, which isn't offered, ten pairs did worse than predicting no change (0.55 against 0.35). Six more pairs, whose measurements are probably only bounds, came out 0.2 to 0.7 eV stronger than those, and nothing checks a solute in Ag, the deepest site or the added volume. The clean boundaries' energies, which the reports print, failed a check against hot metals (0.92 J/m² in Cu, against 0.63).", "properties": {"free energy of segregation to the boundaries": {"bar": "missed, with an error in a change of 0.28 eV on the fourteen pairs that we picked after seeing the measurements and before calculating, which is just at the bar and beats the 0.46 of predicting no change, and of 0.47 eV, with 12 of 18 large changes in the right direction, under the rules as first written, where predicting no change gives 0.39", "least_change_taken_as_resolved": "0.55 eV"}}, "failed": {"a clean boundary's energy": "an error in a change of 0.60 in the logarithm, against a bar of 0.30 and 0.50 for predicting no change"}}, "limits": "Three ordered boundaries stand for a polycrystal's. The sites fill independently, so solutes neither attract nor repel one another, beyond their own images 7 to 10 Å away. Whether the solute would dissolve or precipitate isn't tested. A site is set aside if the boundary rebuilds around it and stays so without the solute. In the small cell one grain can slide about 1 Å towards a solute. Such sites are kept, and their number is rough. A solute with no preference comes out near −0.05 eV, since the sites that are counted can make several monolayers. A solute with spin starts from one state in each cell, and no lower one is sought. In test cells of non-magnetic metals, of which only Cu's had a grain boundary, other starts lowered none by more than 0.13 eV, except Co in Au (0.7 eV).", "values": [{"property": "volume that one dissolved atom adds", "value": 12.778, "unit": "Å³"}, {"property": "free energy of segregation to the boundaries", "value": -0.372, "unit": "eV"}, {"property": "segregation energy at the deepest site that was calculated", "value": -0.623, "unit": "eV"}], "free_energy_of_segregation_eV_by_kelvin": {"400": -0.404, "500": -0.372, "600": -0.342, "700": -0.314, "800": -0.288, "900": -0.262}, "report": "Ag is fcc here, with a = 4.105 Å and a bulk modulus of 102 GPa.\nIn the grain, Bi (in place of one Ag, 12 neighbours at 3.00 Å and the next at 4.12) changes the volume by +12.78 Å³, or +74% of one Ag atom's. The learned potential PET-OMat relaxed that cell, and r²SCAN's forces on it were too small to ask for a further step.\nThe energy to move one Bi from the grain to each site, without vibrations, so that a negative one attracts it. The learned potential PET-OMat picked and first relaxed these sites, and r²SCAN in the DFT code relaxed them further wherever its forces asked for that. A site's number names a place in that clean boundary, and is the same for every solute in this metal. Its count can take in other sites that are nearly alike.\n  Σ5(210) tilt, clean 0.58 J/m² at 0 K:\n    -0.62 eV, counted as 5.3 sites/nm² (in place of one Ag, 0.0 Å from site 3, 12 neighbours at 3.08–3.17 Å and the next at 4.07)\n    -0.42 eV, counted as 10.6 sites/nm² (in place of one Ag, 0.5 Å from site 2, 15 neighbours at 2.90–3.74 Å and the next at 4.13)\n    -0.39 eV, counted as 10.6 sites/nm² (in place of one Ag, 0.2 Å from site 1, with like sites only 2.62 Å apart, 10 neighbours at 2.70–3.27 Å and the next at 3.92)\n  Σ9(221) tilt, clean 0.45 J/m² at 0 K:\n    -0.16 eV, counted as 7.9 sites/nm² (in place of one Ag, 0.2 Å from site 5, with like sites only 2.90 Å apart, 12 neighbours at 2.94–3.36 Å and the next at 3.86)\n    -0.15 eV, counted as 4.0 sites/nm² (in place of one Ag, 0.2 Å from site 3, with like sites only 2.90 Å apart, 11 neighbours at 2.80–3.31 Å and the next at 3.84)\n    -0.14 eV, counted as 4.0 sites/nm² (in place of one Ag, 0.2 Å from site 2, with like sites only 2.90 Å apart, 11 neighbours at 2.79–3.41 Å and the next at 3.92)\n  Σ5(100) twist, clean 0.47 J/m² at 0 K:\n    -0.56 eV, counted as 4.7 sites/nm² (in place of one Ag, 0.0 Å from site 2, 12 neighbours at 3.06–3.14 Å and the next at 4.03)\n    -0.53 eV, counted as 4.7 sites/nm² (in place of one Ag, 0.3 Å from site 4, 12 neighbours at 3.06–3.11 Å and the next at 4.02)\n    -0.44 eV, counted as 19.0 sites/nm² (in place of one Ag, 0.2 Å from site 1, with like sites only 2.71 Å apart, 11 neighbours at 2.80–3.50 Å and the next at 3.83)\nTo the three boundaries together, at 500 K and a quarter of a monolayer, the free energy of segregation is -0.37 eV. It would be -0.51 without the vibrations and thermal expansion, which are the learned potential's, on the structures that it relaxed.", "cells": [{"cell": "clean grain", "dft_version": "0.2.0", "k_mesh": [6, 6, 6], "energy_eV": -821225.5032094361, "stress_GPa": [[0.0319, -0.0, 0.0], [-0.0, 0.0319, -0.0], [0.0, -0.0, 0.0319]], "total_site_moment_bohr_magnetons": 0.0, "start_made_by": "the ideal lattice", "start_angstrom": {"symbols": ["Ag", "Ag", "Ag", "Ag", "Ag", "Ag", "Ag", "Ag", "Ag", "Ag", "Ag", "Ag", "Ag", "Ag", "Ag", "Ag", "Ag", "Ag", "Ag", "Ag", "Ag", "Ag", "Ag", "Ag", "Ag", "Ag", "Ag", "Ag", "Ag", "Ag", "Ag", "Ag", "Ag", "Ag", "Ag", "Ag", "Ag", "Ag", "Ag", "Ag", "Ag", "Ag", "Ag", "Ag", "Ag", "Ag", "Ag", "Ag", "Ag", "Ag", "Ag", "Ag", "Ag", "Ag", "Ag", "Ag", "Ag", "Ag", "Ag", "Ag", "Ag", "Ag", "Ag", "Ag", "Ag", "Ag", "Ag", "Ag", "Ag", "Ag", "Ag", "Ag", "Ag", "Ag", "Ag", "Ag", "Ag", "Ag", "Ag", "Ag", "Ag", "Ag", "Ag", "Ag", "Ag", "Ag", "Ag", "Ag", "Ag", "Ag", "Ag", "Ag", "Ag", "Ag", "Ag", "Ag", "Ag", "Ag", "Ag", "Ag", "Ag", "Ag", "Ag", "Ag", "Ag", "Ag", "Ag", "Ag"], "cell": [[12.3144, 0.0, 0.0], [0.0, 12.3144, 0.0], [0.0, 0.0, 12.3144]], "positions": [[0.0, 0.0, 0.0], [0.0, 2.0524, 2.0524], [2.0524, 0.0, 2.0524], [2.0524, 2.0524, 0.0], [0.0, 0.0, 4.1048], [0.0, 2.0524, 6.1572], [2.0524, 0.0, 6.1572], [2.0524, 2.0524, 4.1048], [0.0, 0.0, 8.2096], [0.0, 2.0524, 10.262], [2.0524, 0.0, 10.262], [2.0524, 2.0524, 8.2096], [0.0, 4.1048, 0.0], [0.0, 6.1572, 2.0524], [2.0524, 4.1048, 2.0524], [2.0524, 6.1572, 0.0], [0.0, 4.1048, 4.1048], [0.0, 6.1572, 6.1572], [2.0524, 4.1048, 6.1572], [2.0524, 6.1572, 4.1048], [0.0, 4.1048, 8.2096], [0.0, 6.1572, 10.262], [2.0524, 4.1048, 10.262], [2.0524, 6.1572, 8.2096], [0.0, 8.2096, 0.0], [0.0, 10.262, 2.0524], [2.0524, 8.2096, 2.0524], [2.0524, 10.262, 0.0], [0.0, 8.2096, 4.1048], [0.0, 10.262, 6.1572], [2.0524, 8.2096, 6.1572], [2.0524, 10.262, 4.1048], [0.0, 8.2096, 8.2096], [0.0, 10.262, 10.262], [2.0524, 8.2096, 10.262], [2.0524, 10.262, 8.2096], [4.1048, 0.0, 0.0], [4.1048, 2.0524, 2.0524], [6.1572, 0.0, 2.0524], [6.1572, 2.0524, 0.0], [4.1048, 0.0, 4.1048], [4.1048, 2.0524, 6.1572], [6.1572, 0.0, 6.1572], [6.1572, 2.0524, 4.1048], [4.1048, 0.0, 8.2096], [4.1048, 2.0524, 10.262], [6.1572, 0.0, 10.262], [6.1572, 2.0524, 8.2096], [4.1048, 4.1048, 0.0], [4.1048, 6.1572, 2.0524], [6.1572, 4.1048, 2.0524], [6.1572, 6.1572, 0.0], [4.1048, 4.1048, 4.1048], [4.1048, 6.1572, 6.1572], [6.1572, 4.1048, 6.1572], [6.1572, 6.1572, 4.1048], [4.1048, 4.1048, 8.2096], [4.1048, 6.1572, 10.262], [6.1572, 4.1048, 10.262], [6.1572, 6.1572, 8.2096], [4.1048, 8.2096, 0.0], [4.1048, 10.262, 2.0524], [6.1572, 8.2096, 2.0524], [6.1572, 10.262, 0.0], [4.1048, 8.2096, 4.1048], [4.1048, 10.262, 6.1572], [6.1572, 8.2096, 6.1572], [6.1572, 10.262, 4.1048], [4.1048, 8.2096, 8.2096], [4.1048, 10.262, 10.262], [6.1572, 8.2096, 10.262], [6.1572, 10.262, 8.2096], [8.2096, 0.0, 0.0], [8.2096, 2.0524, 2.0524], [10.262, 0.0, 2.0524], [10.262, 2.0524, 0.0], [8.2096, 0.0, 4.1048], [8.2096, 2.0524, 6.1572], [10.262, 0.0, 6.1572], [10.262, 2.0524, 4.1048], [8.2096, 0.0, 8.2096], [8.2096, 2.0524, 10.262], [10.262, 0.0, 10.262], [10.262, 2.0524, 8.2096], [8.2096, 4.1048, 0.0], [8.2096, 6.1572, 2.0524], [10.262, 4.1048, 2.0524], [10.262, 6.1572, 0.0], [8.2096, 4.1048, 4.1048], [8.2096, 6.1572, 6.1572], [10.262, 4.1048, 6.1572], [10.262, 6.1572, 4.1048], [8.2096, 4.1048, 8.2096], [8.2096, 6.1572, 10.262], [10.262, 4.1048, 10.262], [10.262, 6.1572, 8.2096], [8.2096, 8.2096, 0.0], [8.2096, 10.262, 2.0524], [10.262, 8.2096, 2.0524], [10.262, 10.262, 0.0], [8.2096, 8.2096, 4.1048], [8.2096, 10.262, 6.1572], [10.262, 8.2096, 6.1572], [10.262, 10.262, 4.1048], [8.2096, 8.2096, 8.2096], [8.2096, 10.262, 10.262], [10.262, 8.2096, 10.262], [10.262, 10.262, 8.2096]]}, "relaxed_by_dft_angstrom": {"symbols": ["Ag", "Ag", "Ag", "Ag", "Ag", "Ag", "Ag", "Ag", "Ag", "Ag", "Ag", "Ag", "Ag", "Ag", "Ag", "Ag", "Ag", "Ag", "Ag", "Ag", "Ag", "Ag", "Ag", "Ag", "Ag", "Ag", "Ag", "Ag", "Ag", "Ag", "Ag", "Ag", "Ag", "Ag", "Ag", "Ag", "Ag", "Ag", "Ag", "Ag", "Ag", "Ag", "Ag", "Ag", "Ag", "Ag", "Ag", "Ag", "Ag", "Ag", "Ag", "Ag", "Ag", "Ag", "Ag", "Ag", "Ag", "Ag", "Ag", "Ag", "Ag", "Ag", "Ag", "Ag", "Ag", "Ag", "Ag", "Ag", "Ag", "Ag", "Ag", "Ag", "Ag", "Ag", "Ag", "Ag", "Ag", "Ag", "Ag", "Ag", "Ag", "Ag", "Ag", "Ag", "Ag", "Ag", "Ag", "Ag", "Ag", "Ag", "Ag", "Ag", "Ag", "Ag", "Ag", "Ag", "Ag", "Ag", "Ag", "Ag", "Ag", "Ag", "Ag", "Ag", "Ag", "Ag", "Ag", "Ag"], "cell": [[12.3144, 0.0, 0.0], [0.0, 12.3144, 0.0], [0.0, 0.0, 12.3144]], "positions": [[0.0, 0.0, 0.0], [0.0, 2.0524, 2.0524], [2.0524, 0.0, 2.0524], [2.0524, 2.0524, 0.0], [0.0, 0.0, 4.1048], [0.0, 2.0524, 6.1572], [2.0524, 0.0, 6.1572], [2.0524, 2.0524, 4.1048], [0.0, 0.0, 8.2096], [0.0, 2.0524, 10.262], [2.0524, 0.0, 10.262], [2.0524, 2.0524, 8.2096], [0.0, 4.1048, 0.0], [0.0, 6.1572, 2.0524], [2.0524, 4.1048, 2.0524], [2.0524, 6.1572, 0.0], [0.0, 4.1048, 4.1048], [0.0, 6.1572, 6.1572], [2.0524, 4.1048, 6.1572], [2.0524, 6.1572, 4.1048], [0.0, 4.1048, 8.2096], [0.0, 6.1572, 10.262], [2.0524, 4.1048, 10.262], [2.0524, 6.1572, 8.2096], [0.0, 8.2096, 0.0], [0.0, 10.262, 2.0524], [2.0524, 8.2096, 2.0524], [2.0524, 10.262, 0.0], [0.0, 8.2096, 4.1048], [0.0, 10.262, 6.1572], [2.0524, 8.2096, 6.1572], [2.0524, 10.262, 4.1048], [0.0, 8.2096, 8.2096], [0.0, 10.262, 10.262], [2.0524, 8.2096, 10.262], [2.0524, 10.262, 8.2096], [4.1048, 0.0, 0.0], [4.1048, 2.0524, 2.0524], [6.1572, 0.0, 2.0524], [6.1572, 2.0524, 0.0], [4.1048, 0.0, 4.1048], [4.1048, 2.0524, 6.1572], [6.1572, 0.0, 6.1572], [6.1572, 2.0524, 4.1048], [4.1048, 0.0, 8.2096], [4.1048, 2.0524, 10.262], [6.1572, 0.0, 10.262], [6.1572, 2.0524, 8.2096], [4.1048, 4.1048, 0.0], [4.1048, 6.1572, 2.0524], [6.1572, 4.1048, 2.0524], [6.1572, 6.1572, 0.0], [4.1048, 4.1048, 4.1048], [4.1048, 6.1572, 6.1572], [6.1572, 4.1048, 6.1572], [6.1572, 6.1572, 4.1048], [4.1048, 4.1048, 8.2096], [4.1048, 6.1572, 10.262], [6.1572, 4.1048, 10.262], [6.1572, 6.1572, 8.2096], [4.1048, 8.2096, 0.0], [4.1048, 10.262, 2.0524], [6.1572, 8.2096, 2.0524], [6.1572, 10.262, 0.0], [4.1048, 8.2096, 4.1048], [4.1048, 10.262, 6.1572], [6.1572, 8.2096, 6.1572], [6.1572, 10.262, 4.1048], [4.1048, 8.2096, 8.2096], [4.1048, 10.262, 10.262], [6.1572, 8.2096, 10.262], [6.1572, 10.262, 8.2096], [8.2096, 0.0, 0.0], [8.2096, 2.0524, 2.0524], [10.262, 0.0, 2.0524], [10.262, 2.0524, 0.0], [8.2096, 0.0, 4.1048], [8.2096, 2.0524, 6.1572], [10.262, 0.0, 6.1572], [10.262, 2.0524, 4.1048], [8.2096, 0.0, 8.2096], [8.2096, 2.0524, 10.262], [10.262, 0.0, 10.262], [10.262, 2.0524, 8.2096], [8.2096, 4.1048, 0.0], [8.2096, 6.1572, 2.0524], [10.262, 4.1048, 2.0524], [10.262, 6.1572, 0.0], [8.2096, 4.1048, 4.1048], [8.2096, 6.1572, 6.1572], [10.262, 4.1048, 6.1572], [10.262, 6.1572, 4.1048], [8.2096, 4.1048, 8.2096], [8.2096, 6.1572, 10.262], [10.262, 4.1048, 10.262], [10.262, 6.1572, 8.2096], [8.2096, 8.2096, 0.0], [8.2096, 10.262, 2.0524], [10.262, 8.2096, 2.0524], [10.262, 10.262, 0.0], [8.2096, 8.2096, 4.1048], [8.2096, 10.262, 6.1572], [10.262, 8.2096, 6.1572], [10.262, 10.262, 4.1048], [8.2096, 8.2096, 8.2096], [8.2096, 10.262, 10.262], [10.262, 8.2096, 10.262], [10.262, 10.262, 8.2096]]}}, {"cell": "grain with one Bi", "site": "in place of one Ag, 12 neighbours at 3.00 Å and the next at 4.12", "energy_from_the_grain_eV": 0.0, "k_mesh": [6, 6, 6], "energy_eV": -826032.0806247166, "stress_GPa": [[-0.6674, -0.0, -0.0], [-0.0, -0.6674, -0.0], [-0.0, -0.0, -0.6674]], "total_site_moment_bohr_magnetons": 0.0, "start_made_by": "relaxation in the learned potential PET-OMat", "start_angstrom": {"symbols": ["Bi", "Ag", "Ag", "Ag", "Ag", "Ag", "Ag", "Ag", "Ag", "Ag", "Ag", "Ag", "Ag", "Ag", "Ag", "Ag", "Ag", "Ag", "Ag", "Ag", "Ag", "Ag", "Ag", "Ag", "Ag", "Ag", "Ag", "Ag", "Ag", "Ag", "Ag", "Ag", "Ag", "Ag", "Ag", "Ag", "Ag", "Ag", "Ag", "Ag", "Ag", "Ag", "Ag", "Ag", "Ag", "Ag", "Ag", "Ag", "Ag", "Ag", "Ag", "Ag", "Ag", "Ag", "Ag", "Ag", "Ag", "Ag", "Ag", "Ag", "Ag", "Ag", "Ag", "Ag", "Ag", "Ag", "Ag", "Ag", "Ag", "Ag", "Ag", "Ag", "Ag", "Ag", "Ag", "Ag", "Ag", "Ag", "Ag", "Ag", "Ag", "Ag", "Ag", "Ag", "Ag", "Ag", "Ag", "Ag", "Ag", "Ag", "Ag", "Ag", "Ag", "Ag", "Ag", "Ag", "Ag", "Ag", "Ag", "Ag", "Ag", "Ag", "Ag", "Ag", "Ag", "Ag", "Ag", "Ag"], "cell": [[12.3144, 0.0, 0.0], [0.0, 12.3144, 0.0], [0.0, 0.0, 12.3144]], "positions": [[0.001142, 0.002503, 0.005775], [0.001142, 2.121623, 2.124895], [2.120261, 0.002503, 2.124895], [2.120261, 2.121623, 0.005775], [0.001142, 0.002503, 4.130085], [0.001142, 2.061269, 6.162975], [2.059908, 0.002503, 6.162975], [2.063805, 2.065167, 4.127321], [0.001142, 0.002503, 8.195866], [0.001142, 2.121623, 10.201056], [2.120261, 0.002503, 10.201056], [2.063805, 2.065167, 8.19863], [0.001142, 4.126813, 0.005775], [0.001142, 6.159703, 2.064541], [2.063805, 4.124048, 2.068439], [2.059908, 6.159703, 0.005775], [0.001142, 4.125986, 4.129258], [0.001142, 6.159703, 6.162975], [2.059729, 4.113237, 6.162975], [2.059729, 6.159703, 4.116509], [0.001142, 4.125986, 8.196692], [0.001142, 6.159703, 10.261409], [2.063805, 4.124048, 10.257512], [2.059729, 6.159703, 8.209441], [0.001142, 8.192594, 0.005775], [0.001142, 10.197784, 2.124895], [2.063805, 8.195358, 2.068439], [2.120261, 10.197784, 0.005775], [0.001142, 8.19342, 4.129258], [0.001142, 10.258137, 6.162975], [2.059729, 8.206169, 6.162975], [2.063805, 10.25424, 4.127321], [0.001142, 8.19342, 8.196692], [0.001142, 10.197784, 10.201056], [2.063805, 8.195358, 10.257512], [2.063805, 10.25424, 8.19863], [4.125451, 0.002503, 0.005775], [4.122687, 2.065167, 2.068439], [6.158342, 0.002503, 2.064541], [6.158342, 2.061269, 0.005775], [4.124625, 0.002503, 4.129258], [4.111876, 2.06109, 6.162975], [6.158342, 0.002503, 6.162975], [6.158342, 2.06109, 4.116509], [4.124625, 0.002503, 8.196692], [4.122687, 2.065167, 10.257512], [6.158342, 0.002503, 10.261409], [6.158342, 2.06109, 8.209441], [4.124625, 4.125986, 0.005775], [4.111876, 6.159703, 2.064362], [6.158342, 4.113237, 2.064362], [6.158342, 6.159703, 0.005775], [4.111007, 4.112369, 4.115641], [4.109943, 6.159703, 6.162975], [6.158342, 4.111304, 6.162975], [6.158342, 6.159703, 4.114576], [4.111007, 4.112369, 8.21031], [4.111876, 6.159703, 10.261588], [6.158342, 4.113237, 10.261588], [6.158342, 6.159703, 8.211374], [4.124625, 8.19342, 0.005775], [4.122687, 10.25424, 2.068439], [6.158342, 8.206169, 2.064362], [6.158342, 10.258137, 0.005775], [4.111007, 8.207037, 4.115641], [4.111876, 10.258316, 6.162975], [6.158342, 8.208102, 6.162975], [6.158342, 10.258316, 4.116509], [4.111007, 8.207037, 8.21031], [4.122687, 10.25424, 10.257512], [6.158342, 8.206169, 10.261588], [6.158342, 10.258316, 8.209441], [8.191232, 0.002503, 0.005775], [8.193996, 2.065167, 2.068439], [10.196422, 0.002503, 2.124895], [10.196422, 2.121623, 0.005775], [8.192058, 0.002503, 4.129258], [8.204807, 2.06109, 6.162975], [10.256775, 0.002503, 6.162975], [10.252878, 2.065167, 4.127321], [8.192058, 0.002503, 8.196692], [8.193996, 2.065167, 10.257512], [10.196422, 0.002503, 10.201056], [10.252878, 2.065167, 8.19863], [8.192058, 4.125986, 0.005775], [8.204807, 6.159703, 2.064362], [10.252878, 4.124048, 2.068439], [10.256775, 6.159703, 0.005775], [8.205676, 4.112369, 4.115641], [8.20674, 6.159703, 6.162975], [10.256954, 4.113237, 6.162975], [10.256954, 6.159703, 4.116509], [8.205676, 4.112369, 8.21031], [8.204807, 6.159703, 10.261588], [10.252878, 4.124048, 10.257512], [10.256954, 6.159703, 8.209441], [8.192058, 8.19342, 0.005775], [8.193996, 10.25424, 2.068439], [10.252878, 8.195358, 2.068439], [10.196422, 10.197784, 0.005775], [8.205676, 8.207037, 4.115641], [8.204807, 10.258316, 6.162975], [10.256954, 8.206169, 6.162975], [10.252878, 10.25424, 4.127321], [8.205676, 8.207037, 8.21031], [8.193996, 10.25424, 10.257512], [10.252878, 8.195358, 10.257512], [10.252878, 10.25424, 8.19863]]}, "relaxed_by_dft_angstrom": {"symbols": ["Bi", "Ag", "Ag", "Ag", "Ag", "Ag", "Ag", "Ag", "Ag", "Ag", "Ag", "Ag", "Ag", "Ag", "Ag", "Ag", "Ag", "Ag", "Ag", "Ag", "Ag", "Ag", "Ag", "Ag", "Ag", "Ag", "Ag", "Ag", "Ag", "Ag", "Ag", "Ag", "Ag", "Ag", "Ag", "Ag", "Ag", "Ag", "Ag", "Ag", "Ag", "Ag", "Ag", "Ag", "Ag", "Ag", "Ag", "Ag", "Ag", "Ag", "Ag", "Ag", "Ag", "Ag", "Ag", "Ag", "Ag", "Ag", "Ag", "Ag", "Ag", "Ag", "Ag", "Ag", "Ag", "Ag", "Ag", "Ag", "Ag", "Ag", "Ag", "Ag", "Ag", "Ag", "Ag", "Ag", "Ag", "Ag", "Ag", "Ag", "Ag", "Ag", "Ag", "Ag", "Ag", "Ag", "Ag", "Ag", "Ag", "Ag", "Ag", "Ag", "Ag", "Ag", "Ag", "Ag", "Ag", "Ag", "Ag", "Ag", "Ag", "Ag", "Ag", "Ag", "Ag", "Ag", "Ag", "Ag"], "cell": [[12.3144, 0.0, 0.0], [0.0, 12.3144, 0.0], [0.0, 0.0, 12.3144]], "positions": [[0.001142, 0.002503, 0.005775], [0.001142, 2.121623, 2.124895], [2.120261, 0.002503, 2.124895], [2.120261, 2.121623, 0.005775], [0.001142, 0.002503, 4.130085], [0.001142, 2.061269, 6.162975], [2.059908, 0.002503, 6.162975], [2.063805, 2.065167, 4.127321], [0.001142, 0.002503, 8.195866], [0.001142, 2.121623, 10.201056], [2.120261, 0.002503, 10.201056], [2.063805, 2.065167, 8.19863], [0.001142, 4.126813, 0.005775], [0.001142, 6.159703, 2.064541], [2.063805, 4.124048, 2.068439], [2.059908, 6.159703, 0.005775], [0.001142, 4.125986, 4.129258], [0.001142, 6.159703, 6.162975], [2.059729, 4.113237, 6.162975], [2.059729, 6.159703, 4.116509], [0.001142, 4.125986, 8.196692], [0.001142, 6.159703, 10.261409], [2.063805, 4.124048, 10.257512], [2.059729, 6.159703, 8.209441], [0.001142, 8.192594, 0.005775], [0.001142, 10.197784, 2.124895], [2.063805, 8.195358, 2.068439], [2.120261, 10.197784, 0.005775], [0.001142, 8.19342, 4.129258], [0.001142, 10.258137, 6.162975], [2.059729, 8.206169, 6.162975], [2.063805, 10.25424, 4.127321], [0.001142, 8.19342, 8.196692], [0.001142, 10.197784, 10.201056], [2.063805, 8.195358, 10.257512], [2.063805, 10.25424, 8.19863], [4.125451, 0.002503, 0.005775], [4.122687, 2.065167, 2.068439], [6.158342, 0.002503, 2.064541], [6.158342, 2.061269, 0.005775], [4.124625, 0.002503, 4.129258], [4.111876, 2.06109, 6.162975], [6.158342, 0.002503, 6.162975], [6.158342, 2.06109, 4.116509], [4.124625, 0.002503, 8.196692], [4.122687, 2.065167, 10.257512], [6.158342, 0.002503, 10.261409], [6.158342, 2.06109, 8.209441], [4.124625, 4.125986, 0.005775], [4.111876, 6.159703, 2.064362], [6.158342, 4.113237, 2.064362], [6.158342, 6.159703, 0.005775], [4.111007, 4.112369, 4.115641], [4.109943, 6.159703, 6.162975], [6.158342, 4.111304, 6.162975], [6.158342, 6.159703, 4.114576], [4.111007, 4.112369, 8.21031], [4.111876, 6.159703, 10.261588], [6.158342, 4.113237, 10.261588], [6.158342, 6.159703, 8.211374], [4.124625, 8.19342, 0.005775], [4.122687, 10.25424, 2.068439], [6.158342, 8.206169, 2.064362], [6.158342, 10.258137, 0.005775], [4.111007, 8.207037, 4.115641], [4.111876, 10.258316, 6.162975], [6.158342, 8.208102, 6.162975], [6.158342, 10.258316, 4.116509], [4.111007, 8.207037, 8.21031], [4.122687, 10.25424, 10.257512], [6.158342, 8.206169, 10.261588], [6.158342, 10.258316, 8.209441], [8.191232, 0.002503, 0.005775], [8.193996, 2.065167, 2.068439], [10.196422, 0.002503, 2.124895], [10.196422, 2.121623, 0.005775], [8.192058, 0.002503, 4.129258], [8.204807, 2.06109, 6.162975], [10.256776, 0.002503, 6.162975], [10.252878, 2.065167, 4.127321], [8.192058, 0.002503, 8.196692], [8.193996, 2.065167, 10.257512], [10.196422, 0.002503, 10.201056], [10.252878, 2.065167, 8.19863], [8.192058, 4.125986, 0.005775], [8.204807, 6.159703, 2.064362], [10.252878, 4.124048, 2.068439], [10.256776, 6.159703, 0.005775], [8.205676, 4.112369, 4.115641], [8.20674, 6.159703, 6.162975], [10.256954, 4.113237, 6.162975], [10.256954, 6.159703, 4.116509], [8.205676, 4.112369, 8.21031], [8.204807, 6.159703, 10.261588], [10.252878, 4.124048, 10.257512], [10.256954, 6.159703, 8.209441], [8.192058, 8.19342, 0.005775], [8.193996, 10.25424, 2.068439], [10.252878, 8.195358, 2.068439], [10.196422, 10.197784, 0.005775], [8.205676, 8.207037, 4.115641], [8.204807, 10.258316, 6.162975], [10.256954, 8.206169, 6.162975], [10.252878, 10.25424, 4.127321], [8.205676, 8.207037, 8.21031], [8.193996, 10.25424, 10.257512], [10.252878, 8.195358, 10.257512], [10.252878, 10.25424, 8.19863]]}}, {"cell": "clean Σ5(210) tilt boundary", "dft_version": "0.2.0", "k_mesh": [4, 4, 2], "energy_eV": -669141.2362920506, "stress_GPa": [[1.3057, 0.0132, -0.051], [0.0132, 1.2014, -0.0034], [-0.051, -0.0034, -0.1308]], "total_site_moment_bohr_magnetons": 0.0, "start_made_by": "relaxation in the learned potential PET-OMat", "start_angstrom": {"symbols": ["Ag", "Ag", "Ag", "Ag", "Ag", "Ag", "Ag", "Ag", "Ag", "Ag", "Ag", "Ag", "Ag", "Ag", "Ag", "Ag", "Ag", "Ag", "Ag", "Ag", "Ag", "Ag", "Ag", "Ag", "Ag", "Ag", "Ag", "Ag", "Ag", "Ag", "Ag", "Ag", "Ag", "Ag", "Ag", "Ag", "Ag", "Ag", "Ag", "Ag", "Ag", "Ag", "Ag", "Ag", "Ag", "Ag", "Ag", "Ag", "Ag", "Ag", "Ag", "Ag", "Ag", "Ag", "Ag", "Ag", "Ag", "Ag", "Ag", "Ag", "Ag", "Ag", "Ag", "Ag", "Ag", "Ag", "Ag", "Ag", "Ag", "Ag", "Ag", "Ag", "Ag", "Ag", "Ag", "Ag", "Ag", "Ag", "Ag", "Ag", "Ag", "Ag", "Ag", "Ag", "Ag", "Ag", "Ag", "Ag"], "cell": [[8.2096, 0.0, 0.0], [0.0, 9.178612, 0.0], [-2.086607, -0.99435, 21.018016]], "positions": [[4.089024, 8.256293, 16.627989], [6.142003, 0.903099, 17.234686], [4.088238, 2.681106, 18.264628], [4.086568, -0.025591, 19.234458], [6.138613, 1.785437, 20.091038], [6.138216, -0.969937, 21.029287], [2.067226, 1.858345, 0.949521], [4.119271, 3.669373, 1.806101], [4.117601, 0.962676, 2.775931], [2.063837, 2.740683, 3.805873], [2.064415, -0.023205, 4.41257], [4.09485, 1.889257, 15.314004], [6.152598, 3.696164, 14.006377], [2.047159, 0.931087, 13.394127], [4.10083, 2.707846, 12.372194], [4.102263, 0.012988, 11.399989], [2.05052, 1.821891, 10.520279], [4.103576, 3.630794, 9.64057], [4.10501, 0.935936, 8.668365], [6.158681, 2.712695, 7.646432], [2.053241, -0.052382, 7.034182], [4.11099, 1.754525, 5.726555], [6.141424, 3.666987, 16.627989], [-0.015197, 5.492405, 17.234686], [6.140638, 7.270412, 18.264628], [6.138968, 4.563715, 19.234458], [-0.018587, 6.374743, 20.091038], [-0.018984, 3.619369, 21.029287], [4.119626, 6.447651, 0.949521], [6.171671, 8.258678, 1.806101], [6.170001, 5.551982, 2.775931], [4.116237, 7.329989, 3.805873], [4.116815, 4.566101, 4.41257], [6.14725, 6.478562, 15.314004], [-0.004602, 8.28547, 14.006377], [4.099559, 5.520393, 13.394127], [6.15323, 7.297152, 12.372194], [6.154663, 4.602294, 11.399989], [4.10292, 6.411197, 10.520279], [6.155976, 8.2201, 9.64057], [6.15741, 5.525242, 8.668365], [0.001481, 7.302001, 7.646432], [4.105641, 4.536924, 7.034182], [6.16339, 6.343831, 5.726555], [-0.015776, 8.256293, 16.627989], [2.037203, 0.903099, 17.234686], [-0.016562, 2.681106, 18.264628], [-0.018232, -0.025591, 19.234458], [2.033813, 1.785437, 20.091038], [2.033416, -0.969937, 21.029287], [6.172026, 1.858345, 0.949521], [0.014471, 3.669373, 1.806101], [0.012801, 0.962676, 2.775931], [6.168637, 2.740683, 3.805873], [6.169215, -0.023205, 4.41257], [-0.00995, 1.889257, 15.314004], [2.047798, 3.696164, 14.006377], [6.151959, 0.931087, 13.394127], [-0.00397, 2.707846, 12.372194], [-0.002537, 0.012988, 11.399989], [6.15532, 1.821891, 10.520279], [-0.001224, 3.630794, 9.64057], [0.00021, 0.935936, 8.668365], [2.053881, 2.712695, 7.646432], [6.158041, -0.052382, 7.034182], [0.00619, 1.754525, 5.726555], [2.036624, 3.666987, 16.627989], [4.089603, 5.492405, 17.234686], [2.035838, 7.270412, 18.264628], [2.034168, 4.563715, 19.234458], [4.086213, 6.374743, 20.091038], [4.085816, 3.619369, 21.029287], [0.014826, 6.447651, 0.949521], [2.066871, 8.258678, 1.806101], [2.065201, 5.551982, 2.775931], [0.011437, 7.329989, 3.805873], [0.012015, 4.566101, 4.41257], [2.04245, 6.478562, 15.314004], [4.100198, 8.28547, 14.006377], [-0.005241, 5.520393, 13.394127], [2.04843, 7.297152, 12.372194], [2.049863, 4.602294, 11.399989], [-0.00188, 6.411197, 10.520279], [2.051176, 8.2201, 9.64057], [2.05261, 5.525242, 8.668365], [4.106281, 7.302001, 7.646432], [0.000841, 4.536924, 7.034182], [2.05859, 6.343831, 5.726555]]}, "relaxed_by_dft_angstrom": {"symbols": ["Ag", "Ag", "Ag", "Ag", "Ag", "Ag", "Ag", "Ag", "Ag", "Ag", "Ag", "Ag", "Ag", "Ag", "Ag", "Ag", "Ag", "Ag", "Ag", "Ag", "Ag", "Ag", "Ag", "Ag", "Ag", "Ag", "Ag", "Ag", "Ag", "Ag", "Ag", "Ag", "Ag", "Ag", "Ag", "Ag", "Ag", "Ag", "Ag", "Ag", "Ag", "Ag", "Ag", "Ag", "Ag", "Ag", "Ag", "Ag", "Ag", "Ag", "Ag", "Ag", "Ag", "Ag", "Ag", "Ag", "Ag", "Ag", "Ag", "Ag", "Ag", "Ag", "Ag", "Ag", "Ag", "Ag", "Ag", "Ag", "Ag", "Ag", "Ag", "Ag", "Ag", "Ag", "Ag", "Ag", "Ag", "Ag", "Ag", "Ag", "Ag", "Ag", "Ag", "Ag", "Ag", "Ag", "Ag", "Ag"], "cell": [[8.2096, 0.0, 0.0], [0.0, 9.178612, 0.0], [-2.086607, -0.99435, 21.018016]], "positions": [[4.089024, 8.256293, 16.627989], [6.142003, 0.903099, 17.234686], [4.088238, 2.681106, 18.264628], [4.086568, -0.025591, 19.234458], [6.138613, 1.785437, 20.091038], [6.138216, -0.969937, 21.029287], [2.067226, 1.858345, 0.949521], [4.119271, 3.669373, 1.806101], [4.117601, 0.962676, 2.775931], [2.063837, 2.740683, 3.805873], [2.064415, -0.023205, 4.41257], [4.09485, 1.889257, 15.314004], [6.152598, 3.696164, 14.006377], [2.047159, 0.931087, 13.394127], [4.10083, 2.707846, 12.372194], [4.102263, 0.012988, 11.399989], [2.05052, 1.821891, 10.520279], [4.103576, 3.630794, 9.64057], [4.10501, 0.935936, 8.668365], [6.158681, 2.712695, 7.646432], [2.053241, -0.052382, 7.034182], [4.11099, 1.754525, 5.726555], [6.141424, 3.666987, 16.627989], [-0.015197, 5.492405, 17.234686], [6.140638, 7.270412, 18.264628], [6.138968, 4.563715, 19.234458], [-0.018587, 6.374743, 20.091038], [-0.018984, 3.619369, 21.029287], [4.119626, 6.447651, 0.949521], [6.171671, 8.258679, 1.806101], [6.170001, 5.551982, 2.775931], [4.116237, 7.329989, 3.805873], [4.116815, 4.566101, 4.41257], [6.14725, 6.478563, 15.314004], [-0.004602, 8.28547, 14.006377], [4.099559, 5.520393, 13.394127], [6.15323, 7.297152, 12.372194], [6.154663, 4.602294, 11.399989], [4.10292, 6.411197, 10.520279], [6.155976, 8.2201, 9.64057], [6.15741, 5.525242, 8.668365], [0.001481, 7.302001, 7.646432], [4.105641, 4.536924, 7.034182], [6.16339, 6.343831, 5.726555], [-0.015776, 8.256293, 16.627989], [2.037203, 0.903099, 17.234686], [-0.016562, 2.681106, 18.264628], [-0.018232, -0.025591, 19.234458], [2.033813, 1.785437, 20.091038], [2.033416, -0.969937, 21.029287], [6.172026, 1.858345, 0.949521], [0.014471, 3.669373, 1.806101], [0.012801, 0.962676, 2.775931], [6.168637, 2.740683, 3.805873], [6.169215, -0.023205, 4.41257], [-0.00995, 1.889257, 15.314004], [2.047798, 3.696164, 14.006377], [6.151959, 0.931087, 13.394127], [-0.00397, 2.707846, 12.372194], [-0.002537, 0.012988, 11.399989], [6.15532, 1.821891, 10.520279], [-0.001224, 3.630794, 9.64057], [0.00021, 0.935936, 8.668365], [2.053881, 2.712695, 7.646432], [6.158041, -0.052382, 7.034182], [0.00619, 1.754525, 5.726555], [2.036624, 3.666987, 16.627989], [4.089603, 5.492405, 17.234686], [2.035838, 7.270412, 18.264628], [2.034168, 4.563715, 19.234458], [4.086213, 6.374743, 20.091038], [4.085816, 3.619369, 21.029287], [0.014826, 6.447651, 0.949521], [2.066871, 8.258679, 1.806101], [2.065201, 5.551982, 2.775931], [0.011437, 7.329989, 3.805873], [0.012015, 4.566101, 4.41257], [2.04245, 6.478563, 15.314004], [4.100198, 8.28547, 14.006377], [-0.005241, 5.520393, 13.394127], [2.04843, 7.297152, 12.372194], [2.049863, 4.602294, 11.399989], [-0.00188, 6.411197, 10.520279], [2.051176, 8.2201, 9.64057], [2.05261, 5.525242, 8.668365], [4.106281, 7.302001, 7.646432], [0.000841, 4.536924, 7.034182], [2.05859, 6.343831, 5.726555]]}}, {"cell": "Σ5(210) tilt boundary with one Bi", "site": "in place of one Ag, 0.0 Å from site 3, 12 neighbours at 3.08–3.17 Å and the next at 4.07", "energy_from_the_grain_eV": -0.623, "k_mesh": [4, 4, 2], "energy_eV": -673948.4431047646, "stress_GPa": [[0.6177, 0.0067, -0.0418], [0.0067, 0.5908, -0.0341], [-0.0418, -0.0341, -0.8073]], "total_site_moment_bohr_magnetons": 0.0, "start_made_by": "relaxation in the learned potential PET-OMat", "start_angstrom": {"symbols": ["Ag", "Ag", "Ag", "Ag", "Ag", "Ag", "Ag", "Ag", "Ag", "Ag", "Ag", "Ag", "Ag", "Ag", "Ag", "Ag", "Ag", "Ag", "Ag", "Ag", "Ag", "Ag", "Ag", "Ag", "Ag", "Ag", "Ag", "Ag", "Ag", "Ag", "Ag", "Ag", "Ag", "Ag", "Ag", "Ag", "Ag", "Ag", "Ag", "Ag", "Ag", "Ag", "Ag", "Ag", "Ag", "Ag", "Ag", "Ag", "Ag", "Ag", "Ag", "Ag", "Ag", "Ag", "Ag", "Bi", "Ag", "Ag", "Ag", "Ag", "Ag", "Ag", "Ag", "Ag", "Ag", "Ag", "Ag", "Ag", "Ag", "Ag", "Ag", "Ag", "Ag", "Ag", "Ag", "Ag", "Ag", "Ag", "Ag", "Ag", "Ag", "Ag", "Ag", "Ag", "Ag", "Ag", "Ag", "Ag"], "cell": [[8.2096, 0.0, 0.0], [0.0, 9.178612, 0.0], [-2.086607, -0.99435, 21.018016]], "positions": [[4.087546, 8.247998, 16.633843], [6.090933, 0.879344, 17.38159], [4.087599, 2.694754, 18.343002], [4.086704, -0.046902, 19.276562], [6.137105, 1.789796, 20.15302], [6.141458, -0.970185, 21.048325], [2.066456, 1.867382, 0.978087], [4.118989, 3.681357, 1.837033], [4.116399, 0.975807, 2.786753], [2.06336, 2.759738, 3.826414], [2.065334, -0.004461, 4.41538], [4.094193, 1.830239, 15.318828], [6.089022, 3.702474, 13.993708], [2.09889, 0.905368, 13.25461], [4.101605, 2.716596, 12.30958], [4.102862, -0.008778, 11.361986], [2.052404, 1.826698, 10.463792], [4.104174, 3.636919, 9.605819], [4.104791, 0.941188, 8.643886], [6.157245, 2.727437, 7.613075], [2.049369, -0.043651, 7.030456], [4.111049, 1.760751, 5.721885], [6.076282, 3.673915, 16.656343], [-0.017052, 5.467832, 17.245737], [6.140485, 7.251949, 18.2861], [6.132575, 4.567156, 19.272753], [-0.018628, 6.37177, 20.107047], [-0.019628, 3.637618, 21.083169], [4.118463, 6.461032, 0.980559], [6.170736, 8.271446, 1.822033], [6.169894, 5.575703, 2.801633], [4.116441, 7.351601, 3.828555], [4.117902, 4.585948, 4.421096], [6.142991, 6.458016, 15.317665], [-0.003377, 8.233393, 13.991041], [4.100053, 5.532023, 13.370797], [6.154246, 7.274914, 12.35778], [6.148452, 4.600526, 11.377771], [4.103811, 6.409026, 10.495737], [6.163366, 8.219034, 9.630024], [6.159078, 5.535249, 8.65655], [0.001591, 7.313853, 7.646757], [4.104899, 4.559706, 7.028961], [6.16463, 6.361665, 5.73271], [-0.016564, 8.208392, 16.647603], [2.085466, 0.879609, 17.381824], [-0.017705, 2.726793, 18.370429], [-0.01829, -0.029099, 19.263047], [2.0351, 1.789576, 20.152156], [2.029443, -0.969791, 21.048403], [6.171338, 1.863191, 0.981473], [0.013751, 3.681343, 1.837136], [0.013771, 0.975202, 2.78746], [6.168815, 2.759715, 3.82498], [6.168311, -0.002387, 4.416722], [-0.010943, 1.880988, 15.316521], [2.112581, 3.700368, 13.995593], [6.102626, 0.905783, 13.253593], [-0.002254, 2.747464, 12.286403], [-0.001754, 0.009481, 11.378358], [6.154932, 1.826668, 10.463944], [-0.000105, 3.643241, 9.607188], [0.000417, 0.948663, 8.647691], [2.055243, 2.727392, 7.612835], [6.161217, -0.044192, 7.031648], [0.006613, 1.763807, 5.720801], [2.099278, 3.675138, 16.658066], [4.088297, 5.507208, 17.269975], [2.034769, 7.251685, 18.286524], [2.039792, 4.566828, 19.272853], [4.086295, 6.37282, 20.123192], [4.085112, 3.632016, 21.081359], [0.014946, 6.46089, 0.980999], [2.066356, 8.269655, 1.818036], [2.065988, 5.574969, 2.803269], [0.01122, 7.353022, 3.827563], [0.011258, 4.587913, 4.41897], [2.045824, 6.457647, 15.317902], [4.101547, 8.275031, 14.004392], [-0.004016, 5.492833, 13.394629], [2.049904, 7.275511, 12.35755], [2.057799, 4.600689, 11.378512], [-0.000842, 6.404534, 10.518095], [2.04466, 8.218972, 9.629423], [2.050742, 5.535672, 8.656393], [4.105389, 7.31783, 7.639435], [0.000244, 4.554908, 7.026499], [2.05696, 6.360054, 5.731971]]}, "relaxed_by_dft_angstrom": {"symbols": ["Ag", "Ag", "Ag", "Ag", "Ag", "Ag", "Ag", "Ag", "Ag", "Ag", "Ag", "Ag", "Ag", "Ag", "Ag", "Ag", "Ag", "Ag", "Ag", "Ag", "Ag", "Ag", "Ag", "Ag", "Ag", "Ag", "Ag", "Ag", "Ag", "Ag", "Ag", "Ag", "Ag", "Ag", "Ag", "Ag", "Ag", "Ag", "Ag", "Ag", "Ag", "Ag", "Ag", "Ag", "Ag", "Ag", "Ag", "Ag", "Ag", "Ag", "Ag", "Ag", "Ag", "Ag", "Ag", "Bi", "Ag", "Ag", "Ag", "Ag", "Ag", "Ag", "Ag", "Ag", "Ag", "Ag", "Ag", "Ag", "Ag", "Ag", "Ag", "Ag", "Ag", "Ag", "Ag", "Ag", "Ag", "Ag", "Ag", "Ag", "Ag", "Ag", "Ag", "Ag", "Ag", "Ag", "Ag", "Ag"], "cell": [[8.2096, 0.0, 0.0], [0.0, 9.178612, 0.0], [-2.086607, -0.99435, 21.018016]], "positions": [[4.087546, 8.247998, 16.633843], [6.090933, 0.879344, 17.38159], [4.087599, 2.694754, 18.343002], [4.086704, -0.046902, 19.276562], [6.137105, 1.789796, 20.15302], [6.141458, -0.970185, 21.048325], [2.066456, 1.867382, 0.978087], [4.118989, 3.681357, 1.837033], [4.116399, 0.975807, 2.786753], [2.06336, 2.759738, 3.826414], [2.065334, -0.004461, 4.41538], [4.094193, 1.830239, 15.318828], [6.089022, 3.702474, 13.993708], [2.09889, 0.905368, 13.25461], [4.101605, 2.716596, 12.30958], [4.102862, -0.008778, 11.361986], [2.052404, 1.826698, 10.463792], [4.104174, 3.636919, 9.605819], [4.104791, 0.941188, 8.643886], [6.157245, 2.727437, 7.613075], [2.049369, -0.043651, 7.030456], [4.111049, 1.760751, 5.721885], [6.076282, 3.673915, 16.656343], [-0.017052, 5.467832, 17.245737], [6.140485, 7.251949, 18.2861], [6.132575, 4.567156, 19.272753], [-0.018628, 6.37177, 20.107047], [-0.019628, 3.637618, 21.083169], [4.118463, 6.461032, 0.980559], [6.170736, 8.271446, 1.822033], [6.169894, 5.575703, 2.801633], [4.116441, 7.351601, 3.828555], [4.117902, 4.585948, 4.421096], [6.142991, 6.458016, 15.317665], [-0.003377, 8.233393, 13.991041], [4.100053, 5.532023, 13.370797], [6.154246, 7.274914, 12.35778], [6.148452, 4.600526, 11.377771], [4.103811, 6.409026, 10.495737], [6.163366, 8.219034, 9.630024], [6.159078, 5.535249, 8.65655], [0.001591, 7.313853, 7.646757], [4.104899, 4.559706, 7.028961], [6.16463, 6.361665, 5.73271], [-0.016564, 8.208392, 16.647603], [2.085466, 0.879609, 17.381824], [-0.017705, 2.726793, 18.370429], [-0.01829, -0.029099, 19.263047], [2.0351, 1.789576, 20.152156], [2.029443, -0.969791, 21.048403], [6.171338, 1.863191, 0.981473], [0.013751, 3.681343, 1.837136], [0.013771, 0.975202, 2.78746], [6.168815, 2.759715, 3.82498], [6.168311, -0.002387, 4.416722], [-0.010943, 1.880988, 15.316521], [2.112581, 3.700368, 13.995593], [6.102626, 0.905783, 13.253593], [-0.002254, 2.747464, 12.286403], [-0.001754, 0.009481, 11.378358], [6.154932, 1.826668, 10.463944], [-0.000105, 3.643241, 9.607188], [0.000417, 0.948663, 8.647691], [2.055243, 2.727392, 7.612835], [6.161217, -0.044192, 7.031648], [0.006613, 1.763807, 5.720801], [2.099278, 3.675138, 16.658066], [4.088297, 5.507208, 17.269975], [2.034769, 7.251685, 18.286524], [2.039792, 4.566828, 19.272853], [4.086295, 6.37282, 20.123192], [4.085112, 3.632016, 21.081359], [0.014946, 6.46089, 0.980999], [2.066356, 8.269655, 1.818036], [2.065988, 5.574969, 2.803269], [0.01122, 7.353022, 3.827563], [0.011258, 4.587913, 4.41897], [2.045824, 6.457647, 15.317902], [4.101547, 8.275031, 14.004392], [-0.004016, 5.492833, 13.394629], [2.049904, 7.275511, 12.35755], [2.057799, 4.600689, 11.378512], [-0.000842, 6.404534, 10.518095], [2.04466, 8.218972, 9.629423], [2.050742, 5.535672, 8.656393], [4.105389, 7.31783, 7.639435], [0.000244, 4.554908, 7.026499], [2.05696, 6.360054, 5.731971]]}}, {"cell": "Σ5(210) tilt boundary with one Bi", "site": "in place of one Ag, 0.5 Å from site 2, 15 neighbours at 2.90–3.74 Å and the next at 4.13", "energy_from_the_grain_eV": -0.419, "k_mesh": [4, 4, 2], "energy_eV": -673948.2558241162, "stress_GPa": [[0.5932, 0.0088, -0.0363], [0.0088, 0.3859, 0.1662], [-0.0363, 0.1662, -0.4486]], "total_site_moment_bohr_magnetons": 0.0, "start_made_by": "relaxation in the learned potential PET-OMat", "start_angstrom": {"symbols": ["Ag", "Ag", "Ag", "Ag", "Ag", "Ag", "Ag", "Ag", "Ag", "Bi", "Ag", "Ag", "Ag", "Ag", "Ag", "Ag", "Ag", "Ag", "Ag", "Ag", "Ag", "Ag", "Ag", "Ag", "Ag", "Ag", "Ag", "Ag", "Ag", "Ag", "Ag", "Ag", "Ag", "Ag", "Ag", "Ag", "Ag", "Ag", "Ag", "Ag", "Ag", "Ag", "Ag", "Ag", "Ag", "Ag", "Ag", "Ag", "Ag", "Ag", "Ag", "Ag", "Ag", "Ag", "Ag", "Ag", "Ag", "Ag", "Ag", "Ag", "Ag", "Ag", "Ag", "Ag", "Ag", "Ag", "Ag", "Ag", "Ag", "Ag", "Ag", "Ag", "Ag", "Ag", "Ag", "Ag", "Ag", "Ag", "Ag", "Ag", "Ag", "Ag", "Ag", "Ag", "Ag", "Ag", "Ag", "Ag"], "cell": [[8.2096, 0.0, 0.0], [0.0, 9.178612, 0.0], [-2.086607, -0.99435, 21.018016]], "positions": [[4.087039, 8.348718, 16.630789], [6.142593, 0.993221, 17.246394], [4.087947, 2.776137, 18.244704], [4.086791, 0.091892, 19.229667], [6.141742, 1.908655, 20.08555], [6.140051, -0.827707, 21.007201], [2.066192, 2.008174, 0.95154], [4.137035, 3.819635, 1.786366], [4.117073, 1.088719, 2.76064], [2.062727, 2.953746, 4.34492], [2.063232, -0.010676, 4.426394], [4.094659, 1.878467, 15.316528], [6.153283, 3.581136, 13.990475], [2.047771, 0.807371, 13.429637], [4.100406, 2.584011, 12.374363], [4.103113, -0.128631, 11.429362], [2.051803, 1.680938, 10.554109], [4.101612, 3.497703, 9.631842], [4.107428, 0.764935, 8.730587], [6.157541, 2.574364, 7.755739], [2.052387, -0.202501, 7.063564], [4.220585, 1.548799, 5.884088], [6.138399, 3.748402, 16.604714], [-0.016103, 5.579893, 17.227693], [6.138233, 7.373292, 18.255947], [6.14412, 4.673389, 19.198432], [-0.018418, 6.499154, 20.058751], [-0.019256, 3.74793, 21.00768], [4.105152, 6.590503, 0.896391], [6.171058, 8.427003, 1.763413], [6.169518, 5.72885, 2.644662], [4.139221, 7.496964, 3.726446], [4.261108, 4.83201, 4.383184], [6.146437, 6.463675, 15.319361], [-0.004296, 8.159433, 14.021015], [4.099788, 5.397584, 13.41011], [6.154151, 7.16137, 12.388303], [6.155301, 4.473279, 11.383537], [4.103178, 6.26694, 10.526064], [6.156561, 8.05875, 9.668638], [6.156768, 5.381883, 8.633326], [0.013611, 7.143856, 7.668427], [4.096029, 4.360076, 6.985731], [6.165695, 6.403144, 5.751765], [-0.016751, 8.34617, 16.631484], [2.034953, 0.993539, 17.246781], [-0.017862, 2.782436, 18.247762], [-0.01796, 0.093244, 19.226736], [2.030762, 1.908784, 20.085184], [2.031023, -0.827086, 21.007576], [6.171298, 2.007046, 0.947192], [-0.00488, 3.820545, 1.785979], [0.01271, 1.088885, 2.760222], [6.169046, 2.839918, 3.839614], [6.169091, 0.070908, 4.42081], [-0.00922, 1.878802, 15.315823], [2.048345, 3.579706, 13.994672], [6.152341, 0.807737, 13.437544], [-0.001516, 2.584115, 12.374396], [-0.002086, -0.128615, 11.429634], [6.15547, 1.678345, 10.569663], [0.002203, 3.497701, 9.63315], [-0.001732, 0.766021, 8.732153], [2.05312, 2.546328, 7.722321], [6.159709, -0.211027, 7.070292], [-0.10585, 1.554351, 5.885552], [2.036648, 3.749377, 16.6073], [4.088982, 5.581061, 17.233483], [2.03719, 7.373222, 18.256316], [2.029335, 4.673768, 19.199509], [4.086317, 6.49694, 20.069616], [4.085403, 3.748174, 20.969054], [0.028267, 6.59031, 0.895817], [2.06606, 8.412584, 1.764747], [2.065761, 5.729496, 2.745388], [-0.010703, 7.495968, 3.724796], [-0.13321, 4.832175, 4.383312], [2.043242, 6.464374, 15.318944], [4.100521, 8.1592, 14.02048], [-0.003577, 5.397893, 13.41134], [2.049125, 7.163737, 12.386984], [2.051146, 4.472226, 11.390302], [-0.000903, 6.266826, 10.52707], [2.052222, 8.066895, 9.667192], [2.053344, 5.376082, 8.647205], [4.09552, 7.144003, 7.665812], [0.007461, 4.360569, 6.987748], [2.058605, 6.38408, 5.694841]]}, "relaxed_by_dft_angstrom": {"symbols": ["Ag", "Ag", "Ag", "Ag", "Ag", "Ag", "Ag", "Ag", "Ag", "Bi", "Ag", "Ag", "Ag", "Ag", "Ag", "Ag", "Ag", "Ag", "Ag", "Ag", "Ag", "Ag", "Ag", "Ag", "Ag", "Ag", "Ag", "Ag", "Ag", "Ag", "Ag", "Ag", "Ag", "Ag", "Ag", "Ag", "Ag", "Ag", "Ag", "Ag", "Ag", "Ag", "Ag", "Ag", "Ag", "Ag", "Ag", "Ag", "Ag", "Ag", "Ag", "Ag", "Ag", "Ag", "Ag", "Ag", "Ag", "Ag", "Ag", "Ag", "Ag", "Ag", "Ag", "Ag", "Ag", "Ag", "Ag", "Ag", "Ag", "Ag", "Ag", "Ag", "Ag", "Ag", "Ag", "Ag", "Ag", "Ag", "Ag", "Ag", "Ag", "Ag", "Ag", "Ag", "Ag", "Ag", "Ag", "Ag"], "cell": [[8.2096, 0.0, 0.0], [0.0, 9.178612, 0.0], [-2.086607, -0.99435, 21.018016]], "positions": [[4.087693, 8.347839, 16.622386], [6.141095, 0.991099, 17.234631], [4.086935, 2.781778, 18.242124], [4.086268, 0.096157, 19.226314], [6.142427, 1.912622, 20.079194], [6.142083, -0.82586, 21.004404], [2.066983, 2.011792, 0.945218], [4.131496, 3.822778, 1.786849], [4.114216, 1.091362, 2.758301], [2.060517, 2.935057, 4.286596], [2.063838, -0.012789, 4.431371], [4.091345, 1.868968, 15.318917], [6.156658, 3.563849, 13.994742], [2.048931, 0.792823, 13.442506], [4.100411, 2.575262, 12.379123], [4.103696, -0.128189, 11.428252], [2.050053, 1.681226, 10.552877], [4.098493, 3.495261, 9.639498], [4.103128, 0.76935, 8.725467], [6.158006, 2.586238, 7.759448], [2.052619, -0.199464, 7.059499], [4.228017, 1.582378, 5.878384], [6.140716, 3.744244, 16.604065], [-0.015808, 5.577304, 17.218965], [6.137546, 7.375512, 18.248172], [6.144012, 4.678856, 19.201621], [-0.018735, 6.50391, 20.059913], [-0.020054, 3.75176, 21.010397], [4.104546, 6.593803, 0.902336], [6.170696, 8.430726, 1.765295], [6.16865, 5.725038, 2.651238], [4.137431, 7.494291, 3.738758], [4.264186, 4.822488, 4.395909], [6.148149, 6.452945, 15.318792], [-0.000663, 8.146777, 14.022616], [4.101956, 5.37986, 13.419675], [6.155752, 7.155093, 12.391331], [6.156147, 4.470228, 11.38576], [4.103087, 6.267031, 10.530745], [6.157574, 8.065756, 9.668389], [6.157644, 5.38835, 8.63819], [0.010541, 7.15354, 7.669613], [4.09389, 4.372113, 6.995463], [6.164495, 6.414342, 5.754843], [-0.016227, 8.350874, 16.626223], [2.036917, 0.99134, 17.237074], [-0.016833, 2.78151, 18.243966], [-0.018407, 0.095296, 19.226705], [2.030169, 1.912379, 20.079596], [2.028802, -0.825012, 21.004217], [6.170557, 2.012324, 0.946345], [0.001164, 3.823804, 1.787482], [0.015287, 1.090417, 2.756027], [6.170411, 2.843055, 3.830384], [6.167528, 0.076774, 4.415901], [-0.00557, 1.865212, 15.312641], [2.047761, 3.565218, 13.99868], [6.153111, 0.792383, 13.456251], [-0.000695, 2.574778, 12.376509], [-0.002105, -0.129175, 11.428553], [6.156672, 1.677532, 10.571789], [0.004734, 3.496861, 9.63732], [0.001283, 0.770249, 8.726763], [2.053095, 2.554804, 7.705213], [6.158265, -0.199364, 7.060518], [-0.11182, 1.584065, 5.879105], [2.035706, 3.748129, 16.60475], [4.089337, 5.575998, 17.221276], [2.037491, 7.373928, 18.248738], [2.028, 4.677829, 19.202486], [4.085686, 6.502899, 20.067803], [4.085696, 3.751928, 20.973669], [0.027313, 6.594081, 0.903676], [2.066981, 8.41054, 1.768354], [2.065553, 5.723764, 2.758922], [-0.009402, 7.496398, 3.737694], [-0.137768, 4.827437, 4.395306], [2.041709, 6.451007, 15.316219], [4.099397, 8.141266, 14.018555], [-0.003446, 5.382203, 13.424971], [2.047979, 7.154079, 12.386597], [2.050499, 4.468373, 11.393327], [-0.000549, 6.265797, 10.531368], [2.050895, 8.06847, 9.669243], [2.051736, 5.377959, 8.651747], [4.096774, 7.153721, 7.668856], [0.009386, 4.370874, 6.993258], [2.058497, 6.39579, 5.697581]]}}, {"cell": "Σ5(210) tilt boundary with one Bi", "site": "in place of one Ag, 0.2 Å from site 1, with like sites only 2.62 Å apart, 10 neighbours at 2.70–3.27 Å and the next at 3.92", "energy_from_the_grain_eV": -0.394, "k_mesh": [4, 4, 2], "energy_eV": -673948.216060212, "stress_GPa": [[0.5544, 0.0066, -0.0369], [0.0066, 0.4495, 0.0339], [-0.0369, 0.0339, -0.7838]], "total_site_moment_bohr_magnetons": 0.0, "start_made_by": "relaxation in the learned potential PET-OMat", "start_angstrom": {"symbols": ["Ag", "Ag", "Ag", "Ag", "Ag", "Ag", "Ag", "Ag", "Ag", "Ag", "Ag", "Ag", "Ag", "Ag", "Ag", "Ag", "Ag", "Ag", "Ag", "Ag", "Ag", "Ag", "Ag", "Ag", "Ag", "Ag", "Ag", "Ag", "Ag", "Ag", "Ag", "Ag", "Ag", "Ag", "Ag", "Ag", "Ag", "Ag", "Ag", "Ag", "Ag", "Ag", "Ag", "Ag", "Ag", "Ag", "Ag", "Ag", "Ag", "Ag", "Ag", "Ag", "Ag", "Ag", "Ag", "Ag", "Ag", "Ag", "Ag", "Ag", "Ag", "Ag", "Ag", "Ag", "Ag", "Ag", "Ag", "Ag", "Ag", "Ag", "Ag", "Ag", "Ag", "Ag", "Ag", "Ag", "Ag", "Ag", "Bi", "Ag", "Ag", "Ag", "Ag", "Ag", "Ag", "Ag", "Ag", "Ag"], "cell": [[8.2096, 0.0, 0.0], [0.0, 9.178612, 0.0], [-2.086607, -0.99435, 21.018016]], "positions": [[4.089249, 8.07548, 16.782758], [6.114457, 0.819652, 17.237983], [4.0889, 2.598779, 18.28022], [4.086969, -0.089851, 19.298925], [6.139046, 1.710512, 20.111252], [6.140859, -1.033082, 21.068491], [2.06752, 1.800085, 0.96711], [4.118921, 3.617564, 1.819436], [4.116721, 0.919735, 2.792507], [2.065543, 2.702384, 3.804365], [2.06518, -0.060844, 4.418898], [4.093371, 2.133708, 15.321626], [6.179209, 3.783991, 14.015384], [1.948852, 1.074532, 13.318887], [4.099745, 2.799229, 12.359533], [4.102538, 0.115648, 11.312905], [2.044955, 1.911318, 10.47159], [4.102933, 3.707372, 9.625974], [4.104975, 1.025828, 8.631546], [6.161768, 2.79858, 7.603789], [2.049301, 0.028183, 7.028131], [4.109732, 1.771, 5.7186], [6.185158, 3.589455, 16.646944], [-0.014652, 5.41171, 17.330465], [6.172159, 7.186655, 18.332378], [6.142373, 4.476231, 19.265111], [-0.017276, 6.295909, 20.150768], [-0.017972, 3.545854, 21.048501], [4.125509, 6.385566, 0.968586], [6.17233, 8.203762, 1.818516], [6.170769, 5.503868, 2.787542], [4.117496, 7.290987, 3.80655], [4.114685, 4.529477, 4.416998], [6.240927, 6.368081, 15.402077], [-0.005211, 8.346936, 14.019861], [4.100155, 5.556555, 13.386848], [6.179194, 7.362257, 12.339316], [6.145829, 4.676363, 11.387961], [4.102401, 6.490217, 10.504299], [6.16393, 8.292526, 9.61302], [6.153714, 5.603589, 8.661811], [-0.000113, 7.381553, 7.617102], [4.104452, 4.617584, 7.032197], [6.159447, 6.360212, 5.722129], [-0.0156, 8.192383, 16.650691], [2.06393, 0.819645, 17.238314], [-0.015414, 2.576184, 18.295068], [-0.017024, -0.103235, 19.264237], [2.035468, 1.71071, 20.112447], [2.031849, -1.033474, 21.0691], [6.172053, 1.804963, 0.983143], [0.015515, 3.617415, 1.81685], [0.01533, 0.920557, 2.792632], [6.167971, 2.704777, 3.811926], [6.170665, -0.061906, 4.410719], [-0.01101, 1.867788, 15.337794], [2.019024, 3.786656, 14.015199], [6.249517, 1.073078, 13.315731], [-0.004053, 2.834413, 12.313154], [-0.003008, 0.088473, 11.37359], [6.159958, 1.912159, 10.471979], [-0.001678, 3.716839, 9.606072], [-0.001826, 1.016755, 8.644992], [2.048835, 2.799016, 7.604943], [6.159154, 0.027754, 7.022087], [0.007042, 1.773426, 5.716645], [1.995011, 3.588972, 16.646474], [4.089221, 5.347217, 17.276305], [2.006011, 7.187232, 18.332533], [2.033567, 4.476274, 19.264133], [4.087726, 6.301563, 20.106653], [4.086239, 3.549861, 21.044177], [0.01003, 6.385873, 0.969413], [2.066526, 8.203972, 1.832702], [2.066773, 5.50597, 2.782031], [0.011517, 7.289315, 3.810218], [0.016218, 4.527127, 4.411498], [1.944794, 6.368452, 15.403132], [4.099655, 8.467548, 14.109748], [-0.00729, 5.603776, 13.357423], [2.021741, 7.360826, 12.340872], [2.057326, 4.67612, 11.387235], [-0.002084, 6.482474, 10.499729], [2.042222, 8.291415, 9.61582], [2.054193, 5.603976, 8.660784], [4.105112, 7.383256, 7.618137], [-0.000796, 4.629207, 7.022911], [2.061779, 6.361344, 5.721718]]}, "relaxed_by_dft_angstrom": {"symbols": ["Ag", "Ag", "Ag", "Ag", "Ag", "Ag", "Ag", "Ag", "Ag", "Ag", "Ag", "Ag", "Ag", "Ag", "Ag", "Ag", "Ag", "Ag", "Ag", "Ag", "Ag", "Ag", "Ag", "Ag", "Ag", "Ag", "Ag", "Ag", "Ag", "Ag", "Ag", "Ag", "Ag", "Ag", "Ag", "Ag", "Ag", "Ag", "Ag", "Ag", "Ag", "Ag", "Ag", "Ag", "Ag", "Ag", "Ag", "Ag", "Ag", "Ag", "Ag", "Ag", "Ag", "Ag", "Ag", "Ag", "Ag", "Ag", "Ag", "Ag", "Ag", "Ag", "Ag", "Ag", "Ag", "Ag", "Ag", "Ag", "Ag", "Ag", "Ag", "Ag", "Ag", "Ag", "Ag", "Ag", "Ag", "Ag", "Bi", "Ag", "Ag", "Ag", "Ag", "Ag", "Ag", "Ag", "Ag", "Ag"], "cell": [[8.2096, 0.0, 0.0], [0.0, 9.178612, 0.0], [-2.086607, -0.99435, 21.018016]], "positions": [[4.089249, 8.07548, 16.782758], [6.114457, 0.819652, 17.237983], [4.0889, 2.598779, 18.28022], [4.086969, -0.089851, 19.298925], [6.139046, 1.710512, 20.111252], [6.140859, -1.033082, 21.068491], [2.06752, 1.800085, 0.96711], [4.118921, 3.617564, 1.819436], [4.116721, 0.919735, 2.792507], [2.065543, 2.702384, 3.804365], [2.06518, -0.060844, 4.418898], [4.093371, 2.133708, 15.321626], [6.179209, 3.783991, 14.015384], [1.948852, 1.074532, 13.318887], [4.099745, 2.799229, 12.359533], [4.102538, 0.115648, 11.312905], [2.044955, 1.911318, 10.47159], [4.102933, 3.707372, 9.625974], [4.104975, 1.025828, 8.631546], [6.161768, 2.79858, 7.603789], [2.049301, 0.028183, 7.028131], [4.109732, 1.771, 5.7186], [6.185158, 3.589455, 16.646944], [-0.014652, 5.41171, 17.330465], [6.172159, 7.186655, 18.332378], [6.142373, 4.476231, 19.265111], [-0.017276, 6.295909, 20.150768], [-0.017972, 3.545854, 21.048501], [4.125509, 6.385566, 0.968586], [6.17233, 8.203762, 1.818516], [6.170769, 5.503868, 2.787542], [4.117496, 7.290987, 3.80655], [4.114685, 4.529477, 4.416998], [6.240927, 6.368081, 15.402077], [-0.005211, 8.346936, 14.019861], [4.100155, 5.556555, 13.386848], [6.179194, 7.362257, 12.339316], [6.145829, 4.676363, 11.387961], [4.102401, 6.490217, 10.504299], [6.16393, 8.292526, 9.61302], [6.153714, 5.603589, 8.661811], [-0.000113, 7.381553, 7.617102], [4.104452, 4.617584, 7.032197], [6.159447, 6.360212, 5.722129], [-0.0156, 8.192383, 16.650691], [2.06393, 0.819645, 17.238314], [-0.015414, 2.576184, 18.295068], [-0.017024, -0.103235, 19.264237], [2.035468, 1.71071, 20.112447], [2.031849, -1.033474, 21.0691], [6.172053, 1.804963, 0.983143], [0.015515, 3.617415, 1.81685], [0.01533, 0.920557, 2.792632], [6.167971, 2.704777, 3.811926], [6.170665, -0.061906, 4.410719], [-0.01101, 1.867788, 15.337794], [2.019024, 3.786656, 14.015199], [6.249517, 1.073078, 13.315731], [-0.004053, 2.834413, 12.313154], [-0.003008, 0.088473, 11.37359], [6.159958, 1.912159, 10.471979], [-0.001678, 3.716839, 9.606072], [-0.001826, 1.016755, 8.644992], [2.048835, 2.799016, 7.604943], [6.159154, 0.027754, 7.022087], [0.007042, 1.773426, 5.716645], [1.995011, 3.588972, 16.646474], [4.089221, 5.347217, 17.276305], [2.006011, 7.187232, 18.332533], [2.033567, 4.476274, 19.264133], [4.087726, 6.301563, 20.106653], [4.086239, 3.549861, 21.044177], [0.01003, 6.385873, 0.969413], [2.066526, 8.203972, 1.832702], [2.066773, 5.50597, 2.782031], [0.011517, 7.289315, 3.810218], [0.016218, 4.527127, 4.411498], [1.944794, 6.368452, 15.403132], [4.099655, 8.467548, 14.109748], [-0.00729, 5.603776, 13.357423], [2.021741, 7.360826, 12.340872], [2.057326, 4.67612, 11.387235], [-0.002084, 6.482474, 10.499729], [2.042222, 8.291415, 9.61582], [2.054193, 5.603976, 8.660784], [4.105112, 7.383256, 7.618137], [-0.000796, 4.629207, 7.022911], [2.061779, 6.361344, 5.721718]]}}, {"cell": "clean Σ9(221) tilt boundary", "dft_version": "0.2.0", "k_mesh": [4, 4, 2], "energy_eV": -729973.9654584253, "stress_GPa": [[0.9094, 0.0, -0.0], [0.0, -0.1898, 0.0012], [-0.0, 0.0012, -0.1653]], "total_site_moment_bohr_magnetons": 0.0, "start_made_by": "relaxation in the learned potential PET-OMat", "start_angstrom": {"symbols": ["Ag", "Ag", "Ag", "Ag", "Ag", "Ag", "Ag", "Ag", "Ag", "Ag", "Ag", "Ag", "Ag", "Ag", "Ag", "Ag", "Ag", "Ag", "Ag", "Ag", "Ag", "Ag", "Ag", "Ag", "Ag", "Ag", "Ag", "Ag", "Ag", "Ag", "Ag", "Ag", "Ag", "Ag", "Ag", "Ag", "Ag", "Ag", "Ag", "Ag", "Ag", "Ag", "Ag", "Ag", "Ag", "Ag", "Ag", "Ag", "Ag", "Ag", "Ag", "Ag", "Ag", "Ag", "Ag", "Ag", "Ag", "Ag", "Ag", "Ag", "Ag", "Ag", "Ag", "Ag", "Ag", "Ag", "Ag", "Ag", "Ag", "Ag", "Ag", "Ag", "Ag", "Ag", "Ag", "Ag", "Ag", "Ag", "Ag", "Ag", "Ag", "Ag", "Ag", "Ag", "Ag", "Ag", "Ag", "Ag", "Ag", "Ag", "Ag", "Ag", "Ag", "Ag", "Ag", "Ag"], "cell": [[8.707596, 0.0, -0.0], [-0.0, 8.707596, -0.0], [0.0, -0.87076, 22.539511]], "positions": [[0.721107, 5.164327, 16.982692], [2.172373, 0.85327, 18.207372], [0.721107, 3.188183, 18.85959], [2.172373, 5.669962, 19.395938], [0.721107, -0.659623, 20.12996], [2.172373, 1.745143, 20.911504], [0.721107, 4.210205, 21.51801], [2.172373, 6.636723, 22.15543], [0.721107, 1.18628, 0.41057], [2.172373, 3.612797, 1.04799], [0.721107, 6.07786, 1.654497], [2.172373, 8.482626, 2.43604], [0.721107, 2.153041, 3.170062], [2.172373, 4.634819, 3.706411], [0.721107, 6.969732, 4.358628], [2.172373, 2.658675, 5.583309], [2.172373, 7.520952, 16.382705], [0.721107, 1.277627, 15.784224], [2.172373, 3.648886, 15.05628], [0.721107, 6.07953, 14.312937], [2.172373, -0.187838, 13.683051], [0.721107, 2.218915, 13.018023], [2.172373, 4.634779, 12.289835], [0.721107, 7.057175, 11.613167], [2.172373, 0.765828, 10.952833], [0.721107, 3.188224, 10.276165], [2.172373, 5.604088, 9.547977], [0.721107, 8.010841, 8.882949], [2.172373, 1.743473, 8.253064], [0.721107, 4.174116, 7.50972], [2.172373, 6.545376, 6.781776], [0.721107, 0.302051, 6.183296], [3.623639, 5.164327, 16.982692], [5.074905, 0.85327, 18.207372], [3.623639, 3.188183, 18.85959], [5.074905, 5.669962, 19.395938], [3.623639, -0.659623, 20.12996], [5.074905, 1.745143, 20.911504], [3.623639, 4.210205, 21.51801], [5.074905, 6.636723, 22.15543], [3.623639, 1.18628, 0.41057], [5.074905, 3.612797, 1.04799], [3.623639, 6.07786, 1.654497], [5.074905, 8.482626, 2.43604], [3.623639, 2.153041, 3.170062], [5.074905, 4.634819, 3.706411], [3.623639, 6.969732, 4.358628], [5.074905, 2.658675, 5.583309], [5.074905, 7.520952, 16.382705], [3.623639, 1.277627, 15.784224], [5.074905, 3.648886, 15.05628], [3.623639, 6.07953, 14.312937], [5.074905, -0.187838, 13.683051], [3.623639, 2.218915, 13.018023], [5.074905, 4.634779, 12.289835], [3.623639, 7.057175, 11.613167], [5.074905, 0.765828, 10.952833], [3.623639, 3.188224, 10.276165], [5.074905, 5.604088, 9.547977], [3.623639, 8.010841, 8.882949], [5.074905, 1.743473, 8.253064], [3.623639, 4.174116, 7.50972], [5.074905, 6.545376, 6.781776], [3.623639, 0.302051, 6.183296], [6.526171, 5.164327, 16.982692], [7.977437, 0.85327, 18.207372], [6.526171, 3.188183, 18.85959], [7.977437, 5.669962, 19.395938], [6.526171, -0.659623, 20.12996], [7.977437, 1.745143, 20.911504], [6.526171, 4.210205, 21.51801], [7.977437, 6.636723, 22.15543], [6.526171, 1.18628, 0.41057], [7.977437, 3.612797, 1.04799], [6.526171, 6.07786, 1.654497], [7.977437, 8.482626, 2.43604], [6.526171, 2.153041, 3.170062], [7.977437, 4.634819, 3.706411], [6.526171, 6.969732, 4.358628], [7.977437, 2.658675, 5.583309], [7.977437, 7.520952, 16.382705], [6.526171, 1.277627, 15.784224], [7.977437, 3.648886, 15.05628], [6.526171, 6.07953, 14.312937], [7.977437, -0.187838, 13.683051], [6.526171, 2.218915, 13.018023], [7.977437, 4.634779, 12.289835], [6.526171, 7.057175, 11.613167], [7.977437, 0.765828, 10.952833], [6.526171, 3.188224, 10.276165], [7.977437, 5.604088, 9.547977], [6.526171, 8.010841, 8.882949], [7.977437, 1.743473, 8.253064], [6.526171, 4.174116, 7.50972], [7.977437, 6.545376, 6.781776], [6.526171, 0.302051, 6.183296]]}, "relaxed_by_dft_angstrom": {"symbols": ["Ag", "Ag", "Ag", "Ag", "Ag", "Ag", "Ag", "Ag", "Ag", "Ag", "Ag", "Ag", "Ag", "Ag", "Ag", "Ag", "Ag", "Ag", "Ag", "Ag", "Ag", "Ag", "Ag", "Ag", "Ag", "Ag", "Ag", "Ag", "Ag", "Ag", "Ag", "Ag", "Ag", "Ag", "Ag", "Ag", "Ag", "Ag", "Ag", "Ag", "Ag", "Ag", "Ag", "Ag", "Ag", "Ag", "Ag", "Ag", "Ag", "Ag", "Ag", "Ag", "Ag", "Ag", "Ag", "Ag", "Ag", "Ag", "Ag", "Ag", "Ag", "Ag", "Ag", "Ag", "Ag", "Ag", "Ag", "Ag", "Ag", "Ag", "Ag", "Ag", "Ag", "Ag", "Ag", "Ag", "Ag", "Ag", "Ag", "Ag", "Ag", "Ag", "Ag", "Ag", "Ag", "Ag", "Ag", "Ag", "Ag", "Ag", "Ag", "Ag", "Ag", "Ag", "Ag", "Ag"], "cell": [[8.707596, 0.0, 0.0], [0.0, 8.707596, 0.0], [0.0, -0.87076, 22.539511]], "positions": [[0.721107, 5.164327, 16.982692], [2.172373, 0.85327, 18.207372], [0.721107, 3.188183, 18.85959], [2.172373, 5.669962, 19.395938], [0.721107, -0.659623, 20.12996], [2.172373, 1.745143, 20.911504], [0.721107, 4.210205, 21.51801], [2.172373, 6.636723, 22.15543], [0.721107, 1.18628, 0.41057], [2.172373, 3.612797, 1.04799], [0.721107, 6.07786, 1.654497], [2.172373, 8.482626, 2.43604], [0.721107, 2.153041, 3.170062], [2.172373, 4.634819, 3.706411], [0.721107, 6.969732, 4.358628], [2.172373, 2.658675, 5.583309], [2.172373, 7.520952, 16.382705], [0.721107, 1.277627, 15.784224], [2.172373, 3.648886, 15.05628], [0.721107, 6.07953, 14.312937], [2.172373, -0.187838, 13.683051], [0.721107, 2.218915, 13.018023], [2.172373, 4.634779, 12.289835], [0.721107, 7.057175, 11.613167], [2.172373, 0.765828, 10.952833], [0.721107, 3.188224, 10.276165], [2.172373, 5.604088, 9.547977], [0.721107, 8.010841, 8.882949], [2.172373, 1.743473, 8.253064], [0.721107, 4.174116, 7.50972], [2.172373, 6.545376, 6.781776], [0.721107, 0.302051, 6.183296], [3.623639, 5.164327, 16.982692], [5.074905, 0.85327, 18.207372], [3.623639, 3.188183, 18.85959], [5.074905, 5.669962, 19.395938], [3.623639, -0.659623, 20.12996], [5.074905, 1.745143, 20.911504], [3.623639, 4.210205, 21.51801], [5.074905, 6.636723, 22.15543], [3.623639, 1.18628, 0.41057], [5.074905, 3.612797, 1.04799], [3.623639, 6.07786, 1.654497], [5.074905, 8.482626, 2.43604], [3.623639, 2.153041, 3.170062], [5.074905, 4.634819, 3.706411], [3.623639, 6.969732, 4.358628], [5.074905, 2.658675, 5.583309], [5.074905, 7.520952, 16.382705], [3.623639, 1.277627, 15.784224], [5.074905, 3.648886, 15.05628], [3.623639, 6.07953, 14.312937], [5.074905, -0.187838, 13.683051], [3.623639, 2.218915, 13.018023], [5.074905, 4.634779, 12.289835], [3.623639, 7.057175, 11.613167], [5.074905, 0.765828, 10.952833], [3.623639, 3.188224, 10.276165], [5.074905, 5.604088, 9.547977], [3.623639, 8.010841, 8.882949], [5.074905, 1.743473, 8.253064], [3.623639, 4.174116, 7.50972], [5.074905, 6.545376, 6.781776], [3.623639, 0.302051, 6.183296], [6.526171, 5.164327, 16.982692], [7.977437, 0.85327, 18.207372], [6.526171, 3.188183, 18.85959], [7.977437, 5.669962, 19.395938], [6.526171, -0.659623, 20.12996], [7.977437, 1.745143, 20.911504], [6.526171, 4.210205, 21.51801], [7.977437, 6.636723, 22.15543], [6.526171, 1.18628, 0.41057], [7.977437, 3.612797, 1.04799], [6.526171, 6.07786, 1.654497], [7.977437, 8.482626, 2.43604], [6.526171, 2.153041, 3.170062], [7.977437, 4.634819, 3.706411], [6.526171, 6.969732, 4.358628], [7.977437, 2.658675, 5.583309], [7.977437, 7.520952, 16.382705], [6.526171, 1.277627, 15.784224], [7.977437, 3.648886, 15.05628], [6.526171, 6.07953, 14.312937], [7.977437, -0.187838, 13.683051], [6.526171, 2.218915, 13.018023], [7.977437, 4.634779, 12.289835], [6.526171, 7.057175, 11.613167], [7.977437, 0.765828, 10.952833], [6.526171, 3.188224, 10.276165], [7.977437, 5.604088, 9.547977], [6.526171, 8.010841, 8.882949], [7.977437, 1.743473, 8.253064], [6.526171, 4.174116, 7.50972], [7.977437, 6.545376, 6.781776], [6.526171, 0.302051, 6.183296]]}}, {"cell": "Σ9(221) tilt boundary with one Bi", "site": "in place of one Ag, 0.2 Å from site 5, with like sites only 2.90 Å apart, 12 neighbours at 2.94–3.36 Å and the next at 3.86", "energy_from_the_grain_eV": -0.163, "k_mesh": [4, 4, 2], "energy_eV": -734780.7207163316, "stress_GPa": [[0.1193, -0.0, -0.0], [-0.0, -0.752, -0.1127], [-0.0, -0.1127, -0.6908]], "total_site_moment_bohr_magnetons": 0.0, "start_made_by": "relaxation in the learned potential PET-OMat", "start_angstrom": {"symbols": ["Ag", "Ag", "Ag", "Bi", "Ag", "Ag", "Ag", "Ag", "Ag", "Ag", "Ag", "Ag", "Ag", "Ag", "Ag", "Ag", "Ag", "Ag", "Ag", "Ag", "Ag", "Ag", "Ag", "Ag", "Ag", "Ag", "Ag", "Ag", "Ag", "Ag", "Ag", "Ag", "Ag", "Ag", "Ag", "Ag", "Ag", "Ag", "Ag", "Ag", "Ag", "Ag", "Ag", "Ag", "Ag", "Ag", "Ag", "Ag", "Ag", "Ag", "Ag", "Ag", "Ag", "Ag", "Ag", "Ag", "Ag", "Ag", "Ag", "Ag", "Ag", "Ag", "Ag", "Ag", "Ag", "Ag", "Ag", "Ag", "Ag", "Ag", "Ag", "Ag", "Ag", "Ag", "Ag", "Ag", "Ag", "Ag", "Ag", "Ag", "Ag", "Ag", "Ag", "Ag", "Ag", "Ag", "Ag", "Ag", "Ag", "Ag", "Ag", "Ag", "Ag", "Ag", "Ag", "Ag"], "cell": [[8.707596, 0.0, 0.0], [0.0, 8.707596, 0.0], [0.0, -0.87076, 22.539511]], "positions": [[0.661763, 5.056498, 16.871721], [2.173317, 0.826362, 18.218211], [0.695139, 3.151757, 18.865997], [2.173317, 5.866915, 19.239115], [0.675124, -0.519887, 20.251021], [2.173317, 1.81771, 20.950146], [0.714339, 4.248297, 21.558684], [2.173317, 6.703572, 22.271788], [0.718928, 1.249196, 0.464009], [2.173317, 3.664509, 1.092377], [0.717216, 6.106944, 1.697513], [2.173317, 8.528273, 2.492417], [0.720295, 2.191242, 3.194889], [2.173317, 4.661633, 3.755704], [0.718994, 6.991653, 4.376124], [2.173317, 2.657339, 5.599015], [2.173317, 7.482199, 16.344447], [0.722796, 1.256292, 15.793384], [2.173317, 3.59836, 14.990511], [0.718246, 6.056081, 14.274092], [2.173317, -0.207753, 13.677136], [0.721126, 2.177849, 12.985116], [2.173317, 4.609992, 12.264907], [0.722706, 7.039409, 11.600743], [2.173317, 0.740108, 10.938212], [0.721169, 3.170612, 10.2658], [2.173317, 5.589725, 9.541621], [0.722426, 7.993727, 8.875449], [2.173317, 1.733609, 8.257648], [0.720843, 4.168043, 7.512841], [2.173317, 6.535678, 6.781839], [0.722232, 0.30577, 6.195907], [3.684871, 5.056498, 16.871721], [5.086642, 0.837273, 18.209654], [3.651495, 3.151757, 18.865997], [5.134685, 5.707474, 19.375734], [3.67151, -0.519887, 20.251021], [5.092387, 1.81096, 20.946233], [3.632295, 4.248297, 21.558684], [5.082036, 6.672214, 22.200837], [3.627706, 1.249196, 0.464009], [5.080032, 3.661865, 1.080397], [3.629418, 6.106944, 1.697513], [5.076313, 8.518641, 2.464989], [3.626339, 2.191242, 3.194889], [5.078142, 4.657526, 3.748091], [3.62764, 6.991653, 4.376124], [5.078569, 2.65653, 5.595987], [5.075346, 7.488984, 16.387629], [3.623838, 1.256292, 15.793384], [5.089981, 3.589533, 14.985577], [3.628388, 6.056081, 14.274092], [5.072893, -0.213607, 13.683668], [3.625508, 2.177849, 12.985116], [5.080127, 4.610129, 12.267043], [3.623928, 7.039409, 11.600743], [5.074893, 0.736424, 10.938177], [3.625465, 3.170612, 10.2658], [5.076663, 5.591313, 9.544648], [3.624208, 7.993727, 8.875449], [5.075423, 1.73221, 8.255745], [3.625791, 4.168043, 7.512841], [5.077086, 6.536139, 6.782345], [3.624402, 0.30577, 6.195907], [6.527115, 5.106445, 16.939012], [7.967588, 0.837273, 18.209654], [6.527115, 3.19271, 18.86941], [7.919545, 5.707474, 19.375734], [6.527115, -0.619744, 20.178266], [7.961843, 1.81096, 20.946233], [6.527115, 4.26307, 21.533544], [7.972194, 6.672214, 22.200837], [6.527115, 1.229972, 0.440044], [7.974198, 3.661865, 1.080397], [6.527115, 6.107713, 1.686603], [7.977917, 8.518641, 2.464989], [6.527115, 2.185786, 3.182605], [7.976088, 4.657526, 3.748091], [6.527115, 6.994141, 4.369843], [7.975662, 2.65653, 5.595987], [7.978884, 7.488984, 16.387629], [6.527115, 1.237759, 15.777842], [7.964249, 3.589533, 14.985577], [6.527115, 6.055877, 14.300116], [7.981337, -0.213607, 13.683668], [6.527115, 2.170186, 12.979274], [7.974104, 4.610129, 12.267043], [6.527115, 7.039065, 11.611673], [7.979337, 0.736424, 10.938177], [6.527115, 3.168106, 10.263178], [7.977567, 5.591313, 9.544648], [6.527115, 7.993083, 8.878942], [7.978807, 1.73221, 8.255745], [6.527115, 4.16817, 7.513764], [7.977144, 6.536139, 6.782345], [6.527115, 0.303425, 6.197498]]}, "relaxed_by_dft_angstrom": {"symbols": ["Ag", "Ag", "Ag", "Bi", "Ag", "Ag", "Ag", "Ag", "Ag", "Ag", "Ag", "Ag", "Ag", "Ag", "Ag", "Ag", "Ag", "Ag", "Ag", "Ag", "Ag", "Ag", "Ag", "Ag", "Ag", "Ag", "Ag", "Ag", "Ag", "Ag", "Ag", "Ag", "Ag", "Ag", "Ag", "Ag", "Ag", "Ag", "Ag", "Ag", "Ag", "Ag", "Ag", "Ag", "Ag", "Ag", "Ag", "Ag", "Ag", "Ag", "Ag", "Ag", "Ag", "Ag", "Ag", "Ag", "Ag", "Ag", "Ag", "Ag", "Ag", "Ag", "Ag", "Ag", "Ag", "Ag", "Ag", "Ag", "Ag", "Ag", "Ag", "Ag", "Ag", "Ag", "Ag", "Ag", "Ag", "Ag", "Ag", "Ag", "Ag", "Ag", "Ag", "Ag", "Ag", "Ag", "Ag", "Ag", "Ag", "Ag", "Ag", "Ag", "Ag", "Ag", "Ag", "Ag"], "cell": [[8.707596, 0.0, 0.0], [0.0, 8.707596, 0.0], [0.0, -0.87076, 22.539511]], "positions": [[0.668732, 5.067847, 16.887402], [2.173317, 0.836046, 18.216374], [0.692608, 3.154521, 18.85992], [2.173317, 5.836817, 19.287654], [0.680428, -0.523341, 20.233662], [2.173317, 1.82097, 20.941513], [0.713488, 4.246709, 21.558061], [2.173317, 6.70271, 22.269099], [0.719381, 1.24331, 0.449583], [2.173317, 3.660085, 1.097388], [0.719397, 6.107042, 1.697674], [2.173317, 8.535611, 2.490287], [0.720257, 2.186789, 3.192841], [2.173317, 4.661192, 3.770108], [0.718757, 6.992927, 4.372081], [2.173317, 2.650288, 5.595447], [2.173317, 7.487109, 16.366101], [0.721824, 1.25444, 15.794604], [2.173317, 3.595618, 15.01094], [0.719357, 6.057492, 14.285902], [2.173317, -0.208415, 13.681935], [0.721996, 2.181841, 12.98728], [2.173317, 4.609209, 12.272921], [0.721593, 7.03803, 11.603783], [2.173317, 0.740185, 10.938495], [0.720802, 3.1721, 10.259502], [2.173317, 5.587146, 9.54108], [0.722145, 7.992606, 8.872406], [2.173317, 1.73, 8.252898], [0.719288, 4.171245, 7.495956], [2.173317, 6.530378, 6.778136], [0.721531, 0.302033, 6.187723], [3.677902, 5.067847, 16.887402], [5.090807, 0.845433, 18.209998], [3.654026, 3.154521, 18.85992], [5.136755, 5.72037, 19.367112], [3.666206, -0.523341, 20.233662], [5.091442, 1.809089, 20.942865], [3.633146, 4.246709, 21.558061], [5.07579, 6.669935, 22.193182], [3.627253, 1.24331, 0.449583], [5.080178, 3.662303, 1.079418], [3.627237, 6.107042, 1.697674], [5.07567, 8.527232, 2.469559], [3.626377, 2.186789, 3.192841], [5.079362, 4.65816, 3.756374], [3.627877, 6.992927, 4.372081], [5.079202, 2.64973, 5.589155], [5.0771, 7.489586, 16.406164], [3.62481, 1.25444, 15.794604], [5.086464, 3.587143, 15.007432], [3.627277, 6.057492, 14.285902], [5.072986, -0.213109, 13.691465], [3.624638, 2.181841, 12.98728], [5.080934, 4.608842, 12.273676], [3.625041, 7.03803, 11.603783], [5.075151, 0.738962, 10.93959], [3.625832, 3.1721, 10.259502], [5.078162, 5.589046, 9.543503], [3.624489, 7.992606, 8.872406], [5.075521, 1.728487, 8.249332], [3.627346, 4.171245, 7.495956], [5.078458, 6.531506, 6.77575], [3.625103, 0.302033, 6.187723], [6.527115, 5.105493, 16.939944], [7.963423, 0.845433, 18.209998], [6.527115, 3.198135, 18.866526], [7.917475, 5.72037, 19.367112], [6.527115, -0.621225, 20.173618], [7.962788, 1.809089, 20.942865], [6.527115, 4.266469, 21.52354], [7.97844, 6.669935, 22.193182], [6.527115, 1.222788, 0.432595], [7.974052, 3.662303, 1.079418], [6.527115, 6.111237, 1.679511], [7.97856, 8.527232, 2.469559], [6.527115, 2.183489, 3.177982], [7.974868, 4.65816, 3.756374], [6.527115, 6.997425, 4.361801], [7.975028, 2.64973, 5.589155], [7.97713, 7.489586, 16.406164], [6.527115, 1.236952, 15.778585], [7.967766, 3.587143, 15.007432], [6.527115, 6.056872, 14.308805], [7.981244, -0.213109, 13.691465], [6.527115, 2.177916, 12.983767], [7.973296, 4.608842, 12.273676], [6.527115, 7.039664, 11.617283], [7.979079, 0.738962, 10.93959], [6.527115, 3.167801, 10.256491], [7.976068, 5.589046, 9.543503], [6.527115, 7.992664, 8.877031], [7.978709, 1.728487, 8.249332], [6.527115, 4.17016, 7.498244], [7.975772, 6.531506, 6.77575], [6.527115, 0.300772, 6.184784]]}}, {"cell": "Σ9(221) tilt boundary with one Bi", "site": "in place of one Ag, 0.2 Å from site 3, with like sites only 2.90 Å apart, 11 neighbours at 2.80–3.31 Å and the next at 3.84", "energy_from_the_grain_eV": -0.152, "k_mesh": [4, 4, 2], "energy_eV": -734780.7154838691, "stress_GPa": [[0.188, -0.0, -0.0], [-0.0, -0.8444, -0.0391], [-0.0, -0.0391, -0.5494]], "total_site_moment_bohr_magnetons": 0.0, "start_made_by": "relaxation in the learned potential PET-OMat", "start_angstrom": {"symbols": ["Ag", "Ag", "Ag", "Ag", "Ag", "Ag", "Ag", "Ag", "Ag", "Ag", "Ag", "Ag", "Ag", "Ag", "Ag", "Ag", "Ag", "Ag", "Ag", "Ag", "Ag", "Ag", "Ag", "Ag", "Ag", "Ag", "Ag", "Ag", "Ag", "Ag", "Ag", "Ag", "Ag", "Ag", "Ag", "Ag", "Ag", "Ag", "Ag", "Ag", "Ag", "Ag", "Ag", "Ag", "Ag", "Ag", "Ag", "Ag", "Ag", "Ag", "Ag", "Ag", "Ag", "Ag", "Ag", "Ag", "Ag", "Ag", "Ag", "Ag", "Ag", "Ag", "Ag", "Bi", "Ag", "Ag", "Ag", "Ag", "Ag", "Ag", "Ag", "Ag", "Ag", "Ag", "Ag", "Ag", "Ag", "Ag", "Ag", "Ag", "Ag", "Ag", "Ag", "Ag", "Ag", "Ag", "Ag", "Ag", "Ag", "Ag", "Ag", "Ag", "Ag", "Ag", "Ag", "Ag"], "cell": [[8.707596, 0.0, 0.0], [0.0, 8.707596, 0.0], [0.0, -0.87076, 22.539511]], "positions": [[0.721658, 5.162939, 16.98901], [2.17117, 0.850809, 18.207469], [0.720422, 3.183541, 18.858746], [2.172284, 5.665637, 19.388747], [0.721342, -0.666011, 20.122752], [2.17163, 1.726927, 20.896918], [0.720869, 4.202009, 21.506536], [2.172233, 6.630705, 22.136769], [0.721676, 1.167556, 0.421425], [2.168027, 3.582031, 1.002219], [0.71388, 6.08459, 1.626516], [2.179997, 8.458598, 2.436876], [0.714685, 2.118216, 3.199412], [2.136232, 4.609722, 3.592242], [0.711201, 6.948487, 4.366956], [2.103432, 2.858311, 5.622064], [2.172722, 7.520101, 16.395654], [0.721032, 1.281217, 15.796903], [2.173434, 3.651176, 15.070387], [0.722155, 6.088459, 14.332818], [2.174217, -0.176172, 13.704551], [0.721144, 2.224179, 13.037445], [2.174071, 4.646363, 12.319868], [0.72397, 7.079104, 11.646534], [2.173324, 0.773984, 10.968983], [0.720241, 3.199912, 10.320651], [2.173179, 5.635428, 9.601837], [0.722695, 8.023279, 8.890837], [2.155438, 1.767767, 8.285365], [0.701084, 4.205784, 7.613344], [2.146391, 6.487895, 6.798523], [0.663761, 0.341994, 6.169209], [3.624583, 5.167292, 16.985667], [5.077996, 0.850809, 18.207469], [3.624583, 3.179772, 18.840656], [5.076882, 5.665637, 19.388747], [3.624583, -0.669651, 20.116844], [5.077536, 1.726927, 20.896918], [3.624583, 4.195871, 21.481525], [5.076933, 6.630705, 22.136769], [3.624583, 1.164297, 0.40261], [5.081139, 3.582031, 1.002219], [3.624583, 6.053573, 1.587125], [5.069169, 8.458598, 2.436876], [3.624583, 2.171065, 3.156307], [5.112934, 4.609722, 3.592242], [3.624583, 6.790927, 4.298974], [5.145734, 2.858311, 5.622064], [5.076444, 7.520101, 16.395654], [3.624583, 1.282428, 15.797514], [5.075733, 3.651176, 15.070387], [3.624583, 6.089369, 14.329325], [5.074949, -0.176172, 13.704551], [3.624583, 2.224891, 13.036917], [5.075095, 4.646363, 12.319868], [3.624583, 7.077527, 11.641508], [5.075842, 0.773984, 10.968983], [3.624583, 3.197064, 10.313391], [5.075987, 5.635428, 9.601837], [3.624583, 8.023094, 8.888315], [5.093728, 1.767767, 8.285365], [3.624583, 4.199142, 7.600191], [5.102775, 6.487895, 6.798523], [3.624583, 0.370942, 5.877649], [6.527508, 5.162939, 16.98901], [7.978381, 0.855296, 18.214474], [6.528744, 3.183541, 18.858746], [7.978381, 5.664985, 19.393476], [6.527824, -0.666011, 20.122752], [7.978381, 1.731708, 20.918967], [6.528297, 4.202009, 21.506536], [7.978381, 6.635333, 22.138068], [6.52749, 1.167556, 0.421425], [7.978381, 3.598401, 1.043476], [6.535286, 6.08459, 1.626516], [7.978381, 8.46681, 2.445205], [6.534481, 2.118216, 3.199412], [7.978381, 4.621627, 3.674579], [6.537966, 6.948487, 4.366956], [7.978381, 2.741133, 5.62604], [7.978381, 7.520995, 16.401356], [6.528134, 1.281217, 15.796903], [7.978381, 3.651045, 15.071952], [6.527011, 6.088459, 14.332818], [7.978381, -0.177789, 13.705553], [6.528023, 2.224179, 13.037445], [7.978381, 4.647633, 12.322412], [6.525196, 7.079104, 11.646534], [7.978381, 0.770984, 10.968787], [6.528925, 3.199912, 10.320651], [7.978381, 5.642074, 9.612026], [6.526471, 8.023279, 8.890837], [7.978381, 1.757454, 8.284925], [6.548082, 4.205784, 7.613344], [7.978381, 6.563817, 6.805825], [6.585405, 0.341994, 6.169209]]}, "relaxed_by_dft_angstrom": {"symbols": ["Ag", "Ag", "Ag", "Ag", "Ag", "Ag", "Ag", "Ag", "Ag", "Ag", "Ag", "Ag", "Ag", "Ag", "Ag", "Ag", "Ag", "Ag", "Ag", "Ag", "Ag", "Ag", "Ag", "Ag", "Ag", "Ag", "Ag", "Ag", "Ag", "Ag", "Ag", "Ag", "Ag", "Ag", "Ag", "Ag", "Ag", "Ag", "Ag", "Ag", "Ag", "Ag", "Ag", "Ag", "Ag", "Ag", "Ag", "Ag", "Ag", "Ag", "Ag", "Ag", "Ag", "Ag", "Ag", "Ag", "Ag", "Ag", "Ag", "Ag", "Ag", "Ag", "Ag", "Bi", "Ag", "Ag", "Ag", "Ag", "Ag", "Ag", "Ag", "Ag", "Ag", "Ag", "Ag", "Ag", "Ag", "Ag", "Ag", "Ag", "Ag", "Ag", "Ag", "Ag", "Ag", "Ag", "Ag", "Ag", "Ag", "Ag", "Ag", "Ag", "Ag", "Ag", "Ag", "Ag"], "cell": [[8.707596, 0.0, 0.0], [0.0, 8.707596, 0.0], [0.0, -0.87076, 22.539511]], "positions": [[0.721446, 5.169286, 16.988219], [2.170456, 0.853621, 18.20936], [0.71925, 3.187728, 18.84669], [2.172978, 5.672412, 19.384654], [0.721962, -0.672783, 20.112955], [2.172693, 1.728964, 20.895051], [0.722139, 4.198286, 21.502171], [2.171277, 6.628422, 22.140215], [0.720791, 1.163912, 0.412254], [2.169572, 3.579082, 1.011334], [0.71584, 6.080335, 1.631351], [2.177486, 8.458398, 2.442077], [0.714061, 2.113859, 3.193481], [2.141686, 4.60966, 3.609245], [0.711266, 6.945112, 4.370106], [2.106968, 2.838463, 5.613673], [2.172831, 7.524232, 16.407523], [0.720199, 1.288123, 15.800688], [2.172945, 3.647633, 15.080996], [0.721561, 6.09125, 14.335672], [2.173086, -0.175434, 13.709002], [0.71951, 2.225793, 13.03488], [2.173705, 4.643012, 12.326442], [0.724423, 7.077397, 11.644296], [2.173698, 0.774696, 10.96877], [0.720606, 3.202902, 10.310052], [2.174464, 5.63404, 9.598186], [0.723684, 8.027184, 8.884669], [2.153968, 1.770658, 8.282536], [0.704011, 4.212436, 7.590041], [2.147618, 6.493259, 6.798855], [0.661584, 0.341539, 6.161038], [3.624583, 5.172139, 16.983409], [5.07871, 0.853621, 18.20936], [3.624583, 3.183405, 18.830306], [5.076188, 5.672412, 19.384654], [3.624583, -0.672642, 20.110221], [5.076473, 1.728964, 20.895051], [3.624583, 4.193882, 21.481866], [5.077889, 6.628422, 22.140215], [3.624583, 1.159118, 0.403922], [5.079595, 3.579082, 1.011334], [3.624583, 6.055738, 1.596105], [5.07168, 8.458398, 2.442077], [3.624583, 2.152733, 3.168654], [5.10748, 4.60966, 3.609245], [3.624583, 6.804326, 4.304987], [5.142198, 2.838463, 5.613673], [5.076335, 7.524232, 16.407523], [3.624583, 1.286376, 15.801613], [5.076222, 3.647633, 15.080996], [3.624583, 6.094696, 14.332998], [5.07608, -0.175434, 13.709002], [3.624583, 2.227973, 13.036393], [5.075461, 4.643012, 12.326442], [3.624583, 7.075133, 11.638583], [5.075468, 0.774696, 10.96877], [3.624583, 3.199354, 10.30453], [5.074702, 5.63404, 9.598186], [3.624583, 8.025479, 8.892164], [5.095198, 1.770658, 8.282536], [3.624583, 4.199001, 7.578744], [5.101548, 6.493259, 6.798855], [3.624583, 0.357073, 5.951446], [6.52772, 5.169286, 16.988219], [7.978381, 0.855171, 18.216575], [6.529916, 3.187728, 18.84669], [7.978381, 5.672081, 19.390098], [6.527204, -0.672783, 20.112955], [7.978381, 1.732964, 20.913939], [6.527027, 4.198286, 21.502171], [7.978381, 6.629982, 22.141606], [6.528375, 1.163912, 0.412254], [7.978381, 3.597409, 1.042866], [6.533326, 6.080335, 1.631351], [7.978381, 8.467396, 2.45063], [6.535105, 2.113859, 3.193481], [7.978381, 4.621725, 3.676674], [6.5379, 6.945112, 4.370106], [7.978381, 2.738016, 5.615491], [7.978381, 7.525181, 16.41123], [6.528967, 1.288123, 15.800688], [7.978381, 3.649271, 15.082028], [6.527605, 6.09125, 14.335672], [7.978381, -0.17676, 13.707804], [6.529656, 2.225793, 13.03488], [7.978381, 4.645612, 12.32425], [6.524743, 7.077397, 11.644296], [7.978381, 0.769925, 10.96338], [6.52856, 3.202902, 10.310052], [7.978381, 5.641379, 9.606044], [6.525482, 8.027184, 8.884669], [7.978381, 1.762334, 8.277826], [6.545155, 4.212436, 7.590041], [7.978381, 6.565758, 6.807425], [6.587582, 0.341539, 6.161038]]}}, {"cell": "Σ9(221) tilt boundary with one Bi", "site": "in place of one Ag, 0.2 Å from site 2, with like sites only 2.90 Å apart, 11 neighbours at 2.79–3.41 Å and the next at 3.92", "energy_from_the_grain_eV": -0.141, "k_mesh": [4, 4, 2], "energy_eV": -734780.704088044, "stress_GPa": [[0.2068, -0.0, -0.0], [-0.0, -0.8968, 0.1524], [-0.0, 0.1524, -0.5785]], "total_site_moment_bohr_magnetons": 0.0, "start_made_by": "relaxation in the learned potential PET-OMat", "start_angstrom": {"symbols": ["Ag", "Ag", "Ag", "Ag", "Ag", "Ag", "Ag", "Ag", "Ag", "Ag", "Ag", "Ag", "Ag", "Ag", "Ag", "Ag", "Ag", "Ag", "Ag", "Ag", "Ag", "Ag", "Ag", "Ag", "Ag", "Ag", "Ag", "Ag", "Ag", "Ag", "Ag", "Ag", "Ag", "Ag", "Ag", "Ag", "Ag", "Ag", "Ag", "Ag", "Ag", "Ag", "Ag", "Ag", "Ag", "Ag", "Ag", "Ag", "Ag", "Ag", "Ag", "Ag", "Ag", "Ag", "Ag", "Ag", "Ag", "Ag", "Ag", "Ag", "Ag", "Ag", "Ag", "Ag", "Ag", "Ag", "Bi", "Ag", "Ag", "Ag", "Ag", "Ag", "Ag", "Ag", "Ag", "Ag", "Ag", "Ag", "Ag", "Ag", "Ag", "Ag", "Ag", "Ag", "Ag", "Ag", "Ag", "Ag", "Ag", "Ag", "Ag", "Ag", "Ag", "Ag", "Ag", "Ag"], "cell": [[8.707596, 0.0, 0.0], [0.0, 8.707596, 0.0], [0.0, -0.87076, 22.539511]], "positions": [[0.733574, 5.201469, 16.990505], [2.173317, 0.775894, 18.247732], [0.781598, 3.159334, 18.841189], [2.173317, 5.665663, 19.420418], [0.743958, -0.677069, 20.238855], [2.173317, 1.743455, 20.942429], [0.721428, 4.211541, 21.520691], [2.173317, 6.607882, 22.2243], [0.724532, 1.179211, 0.459071], [2.173317, 3.613393, 1.060897], [0.719428, 6.059177, 1.685288], [2.173317, 8.469667, 2.476205], [0.723197, 2.14494, 3.191571], [2.173317, 4.622912, 3.721955], [0.72196, 6.950339, 4.382385], [2.173317, 2.659207, 5.598646], [2.173317, 7.545446, 16.341194], [0.728966, 1.319916, 15.806915], [2.173317, 3.676944, 15.064815], [0.729078, 6.08497, 14.282817], [2.173317, -0.162803, 13.67516], [0.723604, 2.248188, 13.026603], [2.173317, 4.646237, 12.272564], [0.722691, 7.076249, 11.602445], [2.173317, 0.787614, 10.959834], [0.722895, 3.200185, 10.269702], [2.173317, 5.617128, 9.546145], [0.723296, 8.02674, 8.88541], [2.173317, 1.749377, 8.256471], [0.722791, 4.182616, 7.511], [2.173317, 6.554118, 6.797868], [0.72285, 0.303694, 6.181314], [3.61306, 5.201469, 16.990505], [5.006701, 0.66253, 18.243184], [3.565036, 3.159334, 18.841189], [5.04785, 5.757544, 19.402355], [3.602676, -0.677069, 20.238855], [5.05305, 1.72989, 20.953848], [3.625207, 4.211541, 21.520691], [5.075775, 6.615786, 22.212532], [3.622102, 1.179211, 0.459071], [5.075368, 3.611074, 1.066478], [3.627206, 6.059177, 1.685288], [5.076317, 8.47107, 2.475527], [3.623437, 2.14494, 3.191571], [5.076819, 4.623236, 3.72274], [3.624674, 6.950339, 4.382385], [5.074425, 2.659644, 5.596401], [5.046119, 7.551125, 16.264358], [3.617668, 1.319916, 15.806915], [5.078745, 3.683293, 15.054102], [3.617557, 6.08497, 14.282817], [5.071323, -0.146003, 13.641412], [3.62303, 2.248188, 13.026603], [5.073811, 4.648804, 12.268377], [3.623943, 7.076249, 11.602445], [5.074633, 0.792288, 10.942221], [3.623739, 3.200185, 10.269702], [5.074372, 5.617006, 9.540676], [3.623339, 8.02674, 8.88541], [5.075653, 1.751781, 8.2501], [3.623844, 4.182616, 7.511], [5.075341, 6.554875, 6.795736], [3.623784, 0.303694, 6.181314], [6.527115, 5.334477, 16.913838], [8.04753, 0.66253, 18.243184], [6.527115, 3.131446, 18.603296], [8.00638, 5.757544, 19.402355], [6.527115, -0.665468, 20.230158], [8.00118, 1.72989, 20.953848], [6.527115, 4.210568, 21.521129], [7.978456, 6.615786, 22.212532], [6.527115, 1.182517, 0.454768], [7.978863, 3.611074, 1.066478], [6.527115, 6.061741, 1.680586], [7.977913, 8.47107, 2.475527], [6.527115, 2.143264, 3.193378], [7.977411, 4.623236, 3.72274], [6.527115, 6.949292, 4.380275], [7.979805, 2.659644, 5.596401], [8.008111, 7.551125, 16.264358], [6.527115, 1.282186, 15.785302], [7.975485, 3.683293, 15.054102], [6.527115, 6.111004, 14.238329], [7.982908, -0.146003, 13.641412], [6.527115, 2.251244, 13.015459], [7.980419, 4.648804, 12.268377], [6.527115, 7.081492, 11.580114], [7.979597, 0.792288, 10.942221], [6.527115, 3.203545, 10.265315], [7.979858, 5.617006, 9.540676], [6.527115, 8.028243, 8.87448], [7.978578, 1.751781, 8.2501], [6.527115, 4.183936, 7.507621], [7.97889, 6.554875, 6.795736], [6.527115, 0.30566, 6.174491]]}, "relaxed_by_dft_angstrom": {"symbols": ["Ag", "Ag", "Ag", "Ag", "Ag", "Ag", "Ag", "Ag", "Ag", "Ag", "Ag", "Ag", "Ag", "Ag", "Ag", "Ag", "Ag", "Ag", "Ag", "Ag", "Ag", "Ag", "Ag", "Ag", "Ag", "Ag", "Ag", "Ag", "Ag", "Ag", "Ag", "Ag", "Ag", "Ag", "Ag", "Ag", "Ag", "Ag", "Ag", "Ag", "Ag", "Ag", "Ag", "Ag", "Ag", "Ag", "Ag", "Ag", "Ag", "Ag", "Ag", "Ag", "Ag", "Ag", "Ag", "Ag", "Ag", "Ag", "Ag", "Ag", "Ag", "Ag", "Ag", "Ag", "Ag", "Ag", "Bi", "Ag", "Ag", "Ag", "Ag", "Ag", "Ag", "Ag", "Ag", "Ag", "Ag", "Ag", "Ag", "Ag", "Ag", "Ag", "Ag", "Ag", "Ag", "Ag", "Ag", "Ag", "Ag", "Ag", "Ag", "Ag", "Ag", "Ag", "Ag", "Ag"], "cell": [[8.707596, 0.0, 0.0], [0.0, 8.707596, 0.0], [0.0, -0.87076, 22.539511]], "positions": [[0.733122, 5.19345, 16.994138], [2.173317, 0.783293, 18.241535], [0.783362, 3.159886, 18.841073], [2.173317, 5.672868, 19.418814], [0.740928, -0.679603, 20.221593], [2.173317, 1.739618, 20.940587], [0.721278, 4.20772, 21.518048], [2.173317, 6.607185, 22.220895], [0.723315, 1.176927, 0.449904], [2.173317, 3.614692, 1.063801], [0.719533, 6.057756, 1.685201], [2.173317, 8.474655, 2.476894], [0.724145, 2.137019, 3.191923], [2.173317, 4.622393, 3.731771], [0.722788, 6.952018, 4.376416], [2.173317, 2.654805, 5.596433], [2.173317, 7.540241, 16.357326], [0.728952, 1.320577, 15.803745], [2.173317, 3.673306, 15.072753], [0.728638, 6.087747, 14.291015], [2.173317, -0.163082, 13.679664], [0.724344, 2.252995, 13.023296], [2.173317, 4.648719, 12.274589], [0.721405, 7.078486, 11.604346], [2.173317, 0.790404, 10.958917], [0.722182, 3.202664, 10.260071], [2.173317, 5.61812, 9.543817], [0.724092, 8.026049, 8.880395], [2.173317, 1.74412, 8.250116], [0.722889, 4.187854, 7.497468], [2.173317, 6.550085, 6.789434], [0.722731, 0.300923, 6.165995], [3.613512, 5.19345, 16.994138], [5.009729, 0.681028, 18.238265], [3.563272, 3.159886, 18.841073], [5.0473, 5.754096, 19.406636], [3.605707, -0.679603, 20.221593], [5.052951, 1.730768, 20.951568], [3.625356, 4.20772, 21.518048], [5.077465, 6.614306, 22.211449], [3.623319, 1.176927, 0.449904], [5.076249, 3.608346, 1.072925], [3.627102, 6.057756, 1.685201], [5.076672, 8.476994, 2.481862], [3.622489, 2.137019, 3.191923], [5.07445, 4.621118, 3.734898], [3.623846, 6.952018, 4.376416], [5.073797, 2.655013, 5.594216], [5.047425, 7.549651, 16.283575], [3.617682, 1.320577, 15.803745], [5.078802, 3.682028, 15.062363], [3.617996, 6.087747, 14.291015], [5.072489, -0.143611, 13.652619], [3.62229, 2.252995, 13.023296], [5.073316, 4.651503, 12.271812], [3.625229, 7.078486, 11.604346], [5.075476, 0.793176, 10.942921], [3.624453, 3.202664, 10.260071], [5.075482, 5.616932, 9.53829], [3.622542, 8.026049, 8.880395], [5.076178, 1.748531, 8.243432], [3.623745, 4.187854, 7.497468], [5.074448, 6.552948, 6.789632], [3.623903, 0.300923, 6.165995], [6.527115, 5.328952, 16.928811], [8.044501, 0.681028, 18.238265], [6.527115, 3.142215, 18.661781], [8.00693, 5.754096, 19.406636], [6.527115, -0.668606, 20.212388], [8.001279, 1.730768, 20.951568], [6.527115, 4.208366, 21.525306], [7.976765, 6.614306, 22.211449], [6.527115, 1.179953, 0.446448], [7.977981, 3.608346, 1.072925], [6.527115, 6.058041, 1.680808], [7.977558, 8.476994, 2.481862], [6.527115, 2.135025, 3.197649], [7.97978, 4.621118, 3.734898], [6.527115, 6.945753, 4.37635], [7.980433, 2.655013, 5.594216], [8.006805, 7.549651, 16.283575], [6.527115, 1.290731, 15.795849], [7.975428, 3.682028, 15.062363], [6.527115, 6.110083, 14.250999], [7.981741, -0.143611, 13.652619], [6.527115, 2.258276, 13.017632], [7.980914, 4.651503, 12.271812], [6.527115, 7.084445, 11.586654], [7.978755, 0.793176, 10.942921], [6.527115, 3.20553, 10.258247], [7.978749, 5.616932, 9.53829], [6.527115, 8.02745, 8.870186], [7.978052, 1.748531, 8.243432], [6.527115, 4.188469, 7.49011], [7.979782, 6.552948, 6.789632], [6.527115, 0.301467, 6.158046]]}}, {"cell": "clean Σ5(100) twist boundary", "dft_version": "0.2.0", "k_mesh": [4, 4, 2], "energy_eV": -760389.0121489483, "stress_GPa": [[1.06, -0.0286, 0.0035], [-0.0286, 1.1029, 0.0017], [0.0035, 0.0017, 0.3469]], "total_site_moment_bohr_magnetons": 0.0, "start_made_by": "relaxation in the learned potential PET-OMat", "start_angstrom": {"symbols": ["Ag", "Ag", "Ag", "Ag", "Ag", "Ag", "Ag", "Ag", "Ag", "Ag", "Ag", "Ag", "Ag", "Ag", "Ag", "Ag", "Ag", "Ag", "Ag", "Ag", "Ag", "Ag", "Ag", "Ag", "Ag", "Ag", "Ag", "Ag", "Ag", "Ag", "Ag", "Ag", "Ag", "Ag", "Ag", "Ag", "Ag", "Ag", "Ag", "Ag", "Ag", "Ag", "Ag", "Ag", "Ag", "Ag", "Ag", "Ag", "Ag", "Ag", "Ag", "Ag", "Ag", "Ag", "Ag", "Ag", "Ag", "Ag", "Ag", "Ag", "Ag", "Ag", "Ag", "Ag", "Ag", "Ag", "Ag", "Ag", "Ag", "Ag", "Ag", "Ag", "Ag", "Ag", "Ag", "Ag", "Ag", "Ag", "Ag", "Ag", "Ag", "Ag", "Ag", "Ag", "Ag", "Ag", "Ag", "Ag", "Ag", "Ag", "Ag", "Ag", "Ag", "Ag", "Ag", "Ag", "Ag", "Ag", "Ag", "Ag"], "cell": [[8.707596, -2.902532, 0.0], [2.902532, 8.707596, 0.0], [2.322026, 1.161013, 21.199068]], "positions": [[11.021211, 4.079211, 16.88076], [5.206446, 4.1582, 17.155065], [5.296016, 6.994522, 17.153913], [2.237293, 1.16633, 17.154943], [11.03289, 1.100667, 17.155405], [12.455213, 5.500447, 19.139728], [6.668747, 5.534104, 19.210138], [9.589259, 2.657854, 19.149111], [3.795747, 2.606174, 19.139265], [3.732892, 5.552141, 19.139755], [-0.008127, 0.016319, 0.010571], [8.709951, 0.014754, 0.010355], [8.705249, 2.922838, 0.026208], [5.210651, 4.075877, 21.194002], [2.883923, 5.822948, 0.010787], [1.460686, 1.498269, 2.080482], [10.183007, 1.446574, 2.080454], [10.120153, 4.392542, 2.080945], [4.32664, 4.340861, 2.071099], [7.247153, 1.464612, 2.010072], [2.894688, 2.919504, 4.33945], [2.883009, 5.898048, 4.064805], [11.678606, 5.832385, 4.065267], [8.619883, 0.004194, 4.066297], [8.709453, 2.840515, 4.065145], [4.288993, 7.327638, 14.664679], [9.570921, -0.274099, 14.938984], [9.044216, 3.734495, 14.664339], [11.366513, 2.102775, 14.664801], [4.868726, 3.152712, 14.665831], [9.279566, 1.719918, 12.680479], [2.859581, 2.92118, 12.670633], [11.018485, 4.080808, 12.609606], [4.670999, 5.236505, 12.680016], [12.765568, 6.440314, 12.679989], [11.311748, 2.048092, 10.610105], [4.931215, 3.218429, 10.609889], [4.352328, 7.274881, 10.625742], [9.563571, -0.276166, 10.594468], [8.984685, 3.780286, 10.610321], [4.636334, 5.278797, 8.539731], [1.150331, 0.558401, 8.540221], [9.2449, 1.762211, 8.540194], [2.897414, 2.917907, 8.610604], [11.056318, 4.077535, 8.549577], [9.626907, -0.328923, 6.555531], [9.047174, 3.846004, 6.554378], [2.549387, 4.89594, 6.555409], [4.871683, 3.26422, 6.555871], [4.344979, 7.272814, 6.281226], [5.216147, 1.176679, 16.88076], [11.01151, 7.060732, 17.155065], [8.198548, 1.189458, 17.153913], [8.042357, 4.068862, 17.154943], [8.130358, 6.905731, 17.155405], [6.650149, 2.597915, 19.139728], [9.571279, -0.27096, 19.210138], [6.686728, 8.462918, 19.149111], [9.600811, 5.508705, 19.139265], [6.635424, -0.252923, 19.139755], [5.796937, 2.918851, 0.010571], [5.807419, 5.819818, 0.010355], [2.900185, 0.020306, 0.026208], [11.015715, 6.978409, 21.194002], [5.786455, 0.017884, 0.010787], [7.26575, 4.400801, 2.080482], [7.280476, 7.251638, 2.080454], [4.315089, 1.49001, 2.080945], [7.229172, -1.464203, 2.071099], [4.344621, 7.269675, 2.010072], [8.699752, 5.822036, 4.33945], [5.785541, 0.092984, 4.064805], [5.873543, 2.929853, 4.065267], [5.717351, 5.809258, 4.066297], [2.904389, -0.062016, 4.065145], [7.191525, 1.522574, 14.664679], [6.668389, 5.530965, 14.938984], [3.239152, 0.831964, 14.664339], [8.463981, 7.907839, 14.664801], [10.673789, 6.055243, 14.665831], [6.377034, 7.524982, 12.680479], [8.664645, 5.823712, 12.670633], [5.213421, 1.178276, 12.609606], [7.573531, -0.568559, 12.680016], [6.960504, 3.537782, 12.679989], [5.506684, -0.85444, 10.610105], [10.736278, 6.120961, 10.609889], [7.25486, 1.469817, 10.625742], [6.661039, 5.528898, 10.594468], [3.179621, 0.877754, 10.610321], [7.538866, -0.526266, 8.539731], [6.955395, 3.460933, 8.540221], [6.342368, 7.567275, 8.540194], [8.702478, 5.820439, 8.610604], [5.251254, 1.175003, 8.549577], [6.724375, 5.476141, 6.555531], [3.24211, 0.943472, 6.554378], [5.451919, -0.909124, 6.555409], [10.676747, 6.166752, 6.555871], [7.247511, 1.46775, 6.281226]]}, "relaxed_by_dft_angstrom": {"symbols": ["Ag", "Ag", "Ag", "Ag", "Ag", "Ag", "Ag", "Ag", "Ag", "Ag", "Ag", "Ag", "Ag", "Ag", "Ag", "Ag", "Ag", "Ag", "Ag", "Ag", "Ag", "Ag", "Ag", "Ag", "Ag", "Ag", "Ag", "Ag", "Ag", "Ag", "Ag", "Ag", "Ag", "Ag", "Ag", "Ag", "Ag", "Ag", "Ag", "Ag", "Ag", "Ag", "Ag", "Ag", "Ag", "Ag", "Ag", "Ag", "Ag", "Ag", "Ag", "Ag", "Ag", "Ag", "Ag", "Ag", "Ag", "Ag", "Ag", "Ag", "Ag", "Ag", "Ag", "Ag", "Ag", "Ag", "Ag", "Ag", "Ag", "Ag", "Ag", "Ag", "Ag", "Ag", "Ag", "Ag", "Ag", "Ag", "Ag", "Ag", "Ag", "Ag", "Ag", "Ag", "Ag", "Ag", "Ag", "Ag", "Ag", "Ag", "Ag", "Ag", "Ag", "Ag", "Ag", "Ag", "Ag", "Ag", "Ag", "Ag"], "cell": [[8.707596, -2.902532, 0.0], [2.902532, 8.707596, 0.0], [2.322026, 1.161013, 21.199068]], "positions": [[11.021211, 4.079211, 16.88076], [5.206446, 4.1582, 17.155065], [5.296016, 6.994522, 17.153913], [2.237293, 1.16633, 17.154943], [11.03289, 1.100667, 17.155405], [12.455213, 5.500447, 19.139728], [6.668747, 5.534104, 19.210138], [9.58926, 2.657854, 19.149111], [3.795747, 2.606173, 19.139265], [3.732892, 5.552141, 19.139755], [-0.008127, 0.016319, 0.010571], [8.709951, 0.014754, 0.010355], [8.705249, 2.922838, 0.026208], [5.210651, 4.075877, 21.194002], [2.883923, 5.822948, 0.010787], [1.460686, 1.498269, 2.080482], [10.183007, 1.446574, 2.080455], [10.120153, 4.392542, 2.080945], [4.32664, 4.340861, 2.071099], [7.247153, 1.464611, 2.010072], [2.894688, 2.919504, 4.33945], [2.883009, 5.898048, 4.064805], [11.678607, 5.832385, 4.065267], [8.619883, 0.004194, 4.066297], [8.709453, 2.840515, 4.065145], [4.288993, 7.327638, 14.664679], [9.570921, -0.274099, 14.938984], [9.044217, 3.734495, 14.664339], [11.366513, 2.102775, 14.664801], [4.868726, 3.152711, 14.665831], [9.279566, 1.719918, 12.680479], [2.859581, 2.92118, 12.670633], [11.018485, 4.080808, 12.609606], [4.670999, 5.236505, 12.680016], [12.765568, 6.440314, 12.679989], [11.311748, 2.048092, 10.610105], [4.931215, 3.218429, 10.609889], [4.352328, 7.274881, 10.625742], [9.563571, -0.276166, 10.594468], [8.984685, 3.780286, 10.610321], [4.636334, 5.278797, 8.539731], [1.150331, 0.558401, 8.540221], [9.2449, 1.762211, 8.540194], [2.897414, 2.917907, 8.610604], [11.056318, 4.077535, 8.549577], [9.626907, -0.328923, 6.555531], [9.047174, 3.846004, 6.554379], [2.549387, 4.89594, 6.555409], [4.871683, 3.26422, 6.555871], [4.344979, 7.272814, 6.281226], [5.216147, 1.176679, 16.88076], [11.01151, 7.060732, 17.155065], [8.198548, 1.189458, 17.153913], [8.042357, 4.068862, 17.154943], [8.130358, 6.905731, 17.155405], [6.650149, 2.597915, 19.139728], [9.571279, -0.27096, 19.210138], [6.686728, 8.462918, 19.149111], [9.600811, 5.508705, 19.139265], [6.635424, -0.252923, 19.139755], [5.796937, 2.918851, 0.010571], [5.807419, 5.819818, 0.010355], [2.900185, 0.020306, 0.026208], [11.015715, 6.978409, 21.194002], [5.786455, 0.017884, 0.010787], [7.26575, 4.400801, 2.080482], [7.280475, 7.251638, 2.080455], [4.315089, 1.49001, 2.080945], [7.229172, -1.464203, 2.071099], [4.344621, 7.269675, 2.010072], [8.699752, 5.822036, 4.33945], [5.785541, 0.092984, 4.064805], [5.873543, 2.929853, 4.065267], [5.717351, 5.809258, 4.066297], [2.904389, -0.062017, 4.065145], [7.191525, 1.522574, 14.664679], [6.668389, 5.530965, 14.938984], [3.239153, 0.831963, 14.664339], [8.463981, 7.907839, 14.664801], [10.67379, 6.055243, 14.665831], [6.377034, 7.524982, 12.680479], [8.664645, 5.823712, 12.670633], [5.213421, 1.178276, 12.609606], [7.573531, -0.568559, 12.680016], [6.960504, 3.537782, 12.679989], [5.506684, -0.85444, 10.610105], [10.736279, 6.120961, 10.609889], [7.25486, 1.469817, 10.625742], [6.661039, 5.528898, 10.594468], [3.179621, 0.877754, 10.610321], [7.538866, -0.526267, 8.539731], [6.955395, 3.460933, 8.540221], [6.342368, 7.567275, 8.540194], [8.702478, 5.820439, 8.610604], [5.251254, 1.175003, 8.549577], [6.724375, 5.476141, 6.555531], [3.24211, 0.943472, 6.554379], [5.451919, -0.909124, 6.555409], [10.676747, 6.166752, 6.555871], [7.247511, 1.46775, 6.281226]]}}, {"cell": "Σ5(100) twist boundary with one Bi", "site": "in place of one Ag, 0.0 Å from site 2, 12 neighbours at 3.06–3.14 Å and the next at 4.03", "energy_from_the_grain_eV": -0.562, "k_mesh": [4, 4, 2], "energy_eV": -765196.1573254989, "stress_GPa": [[0.5181, -0.0296, 0.0225], [-0.0296, 0.5635, 0.0036], [0.0225, 0.0036, -0.3181]], "total_site_moment_bohr_magnetons": 0.0, "start_made_by": "relaxation in the learned potential PET-OMat", "start_angstrom": {"symbols": ["Ag", "Ag", "Ag", "Ag", "Ag", "Ag", "Ag", "Ag", "Ag", "Ag", "Ag", "Ag", "Ag", "Ag", "Ag", "Ag", "Ag", "Ag", "Ag", "Ag", "Ag", "Ag", "Ag", "Ag", "Ag", "Ag", "Ag", "Ag", "Ag", "Ag", "Ag", "Ag", "Ag", "Ag", "Ag", "Ag", "Ag", "Ag", "Ag", "Ag", "Ag", "Ag", "Ag", "Ag", "Ag", "Ag", "Ag", "Ag", "Ag", "Ag", "Bi", "Ag", "Ag", "Ag", "Ag", "Ag", "Ag", "Ag", "Ag", "Ag", "Ag", "Ag", "Ag", "Ag", "Ag", "Ag", "Ag", "Ag", "Ag", "Ag", "Ag", "Ag", "Ag", "Ag", "Ag", "Ag", "Ag", "Ag", "Ag", "Ag", "Ag", "Ag", "Ag", "Ag", "Ag", "Ag", "Ag", "Ag", "Ag", "Ag", "Ag", "Ag", "Ag", "Ag", "Ag", "Ag", "Ag", "Ag", "Ag", "Ag"], "cell": [[8.707596, -2.902532, 0.0], [2.902532, 8.707596, 0.0], [2.322026, 1.161013, 21.199068]], "positions": [[11.02364, 4.084113, 16.889478], [5.215092, 4.250323, 17.143562], [5.290398, 7.032244, 17.167011], [2.157254, 1.179764, 17.146333], [11.065572, 1.119498, 17.172358], [12.441938, 5.51573, 19.169278], [6.673012, 5.542535, 19.233525], [9.612508, 2.657389, 19.179305], [3.779445, 2.651647, 19.211601], [3.745912, 5.578721, 19.167907], [-0.014695, 0.030337, 0.04736], [8.715797, 0.030006, 0.044334], [8.711068, 2.93029, 0.060991], [5.220468, 4.094725, 21.228417], [2.87999, 5.831739, 0.045617], [1.466542, 1.508711, 2.10094], [10.189416, 1.455194, 2.108756], [10.122319, 4.40212, 2.109832], [4.330211, 4.348034, 2.09849], [7.253214, 1.472621, 2.036527], [2.897174, 2.922958, 4.351742], [2.887699, 5.909263, 4.082239], [11.687218, 5.842898, 4.080198], [8.621269, 0.010987, 4.081301], [8.713996, 2.844229, 4.083063], [4.285884, 7.300608, 14.660654], [9.568539, -0.272763, 14.921033], [9.040614, 3.758237, 14.661394], [11.337346, 2.101445, 14.659883], [4.871788, 3.222011, 14.601712], [9.289391, 1.734079, 12.649426], [2.847616, 2.926391, 12.643204], [11.015119, 4.081497, 12.597741], [4.652769, 5.247569, 12.649833], [12.751089, 6.425922, 12.652014], [11.307406, 2.051165, 10.588691], [4.927796, 3.217669, 10.602444], [4.346132, 7.273507, 10.606233], [9.560389, -0.277529, 10.576888], [8.98577, 3.780664, 10.588594], [4.633965, 5.277411, 8.532587], [1.150058, 0.557159, 8.534035], [9.239739, 1.758634, 8.533792], [2.897005, 2.915851, 8.608218], [11.056523, 4.077181, 8.535418], [9.62615, -0.33359, 6.56083], [9.042609, 3.847523, 6.562892], [2.543898, 4.891479, 6.557181], [4.867107, 3.260843, 6.561897], [4.346717, 7.274547, 6.285214], [5.218163, 1.179135, 16.847595], [10.989215, 7.055687, 17.170744], [8.288548, 1.195214, 17.140424], [8.059079, 4.048775, 17.173275], [8.133088, 6.82585, 17.142975], [6.694802, 2.625798, 19.211295], [9.573921, -0.26275, 19.234254], [6.651532, 8.448651, 19.22339], [9.598803, 5.497955, 19.170012], [6.659596, -0.285307, 19.21064], [5.808943, 2.926244, 0.044414], [5.806453, 5.816169, 0.047323], [2.905724, 0.028397, 0.058344], [11.019086, 6.978476, 21.227594], [5.801092, 0.020459, 0.047173], [7.270835, 4.407328, 2.107912], [7.285321, 7.257936, 2.101046], [4.321054, 1.4994, 2.101751], [7.231915, -1.456852, 2.098374], [4.346324, 7.278414, 2.028637], [8.701952, 5.828058, 4.354281], [5.786586, 0.103287, 4.080044], [5.879498, 2.939819, 4.082369], [5.720435, 5.820772, 4.077885], [2.90841, -0.055468, 4.074353], [7.258239, 1.51482, 14.597366], [6.667397, 5.531596, 14.920773], [3.16667, 0.835826, 14.600831], [8.453221, 7.838288, 14.596748], [10.694458, 6.056725, 14.664613], [6.366807, 7.515035, 12.652], [8.67638, 5.811552, 12.640698], [5.209556, 1.178952, 12.601082], [7.580254, -0.575668, 12.651715], [6.96419, 3.547489, 12.65266], [5.504085, -0.85421, 10.603549], [10.734811, 6.118027, 10.588767], [7.251999, 1.469909, 10.619493], [6.657777, 5.527837, 10.577184], [3.177213, 0.876734, 10.603095], [7.533194, -0.525302, 8.535308], [6.951173, 3.457008, 8.537481], [6.34013, 7.566977, 8.536749], [8.698171, 5.823048, 8.606245], [5.248906, 1.172929, 8.550294], [6.721739, 5.471283, 6.559301], [3.24138, 0.943614, 6.558644], [5.44531, -0.910818, 6.558147], [10.671785, 6.168269, 6.559245], [7.244982, 1.467062, 6.28743]]}, "relaxed_by_dft_angstrom": {"symbols": ["Ag", "Ag", "Ag", "Ag", "Ag", "Ag", "Ag", "Ag", "Ag", "Ag", "Ag", "Ag", "Ag", "Ag", "Ag", "Ag", "Ag", "Ag", "Ag", "Ag", "Ag", "Ag", "Ag", "Ag", "Ag", "Ag", "Ag", "Ag", "Ag", "Ag", "Ag", "Ag", "Ag", "Ag", "Ag", "Ag", "Ag", "Ag", "Ag", "Ag", "Ag", "Ag", "Ag", "Ag", "Ag", "Ag", "Ag", "Ag", "Ag", "Ag", "Bi", "Ag", "Ag", "Ag", "Ag", "Ag", "Ag", "Ag", "Ag", "Ag", "Ag", "Ag", "Ag", "Ag", "Ag", "Ag", "Ag", "Ag", "Ag", "Ag", "Ag", "Ag", "Ag", "Ag", "Ag", "Ag", "Ag", "Ag", "Ag", "Ag", "Ag", "Ag", "Ag", "Ag", "Ag", "Ag", "Ag", "Ag", "Ag", "Ag", "Ag", "Ag", "Ag", "Ag", "Ag", "Ag", "Ag", "Ag", "Ag", "Ag"], "cell": [[8.707596, -2.902532, 0.0], [2.902532, 8.707596, 0.0], [2.322026, 1.161013, 21.199068]], "positions": [[11.02364, 4.084113, 16.889478], [5.215092, 4.250323, 17.143562], [5.290398, 7.032244, 17.167011], [2.157254, 1.179764, 17.146333], [11.065572, 1.119498, 17.172358], [12.441938, 5.51573, 19.169278], [6.673012, 5.542535, 19.233525], [9.612508, 2.657389, 19.179305], [3.779445, 2.651647, 19.211601], [3.745912, 5.578721, 19.167907], [-0.014695, 0.030337, 0.04736], [8.715797, 0.030006, 0.044334], [8.711068, 2.93029, 0.060991], [5.220468, 4.094725, 21.228417], [2.87999, 5.831739, 0.045617], [1.466542, 1.508711, 2.10094], [10.189416, 1.455194, 2.108756], [10.122319, 4.40212, 2.109832], [4.330211, 4.348034, 2.09849], [7.253214, 1.472621, 2.036527], [2.897174, 2.922958, 4.351742], [2.887699, 5.909263, 4.082239], [11.687218, 5.842898, 4.080198], [8.621269, 0.010987, 4.081301], [8.713996, 2.844229, 4.083063], [4.285884, 7.300608, 14.660654], [9.568539, -0.272763, 14.921033], [9.040614, 3.758237, 14.661394], [11.337346, 2.101445, 14.659883], [4.871788, 3.222011, 14.601712], [9.289391, 1.734079, 12.649426], [2.847616, 2.926391, 12.643204], [11.015119, 4.081497, 12.597741], [4.652769, 5.247569, 12.649833], [12.751089, 6.425922, 12.652014], [11.307406, 2.051165, 10.588691], [4.927796, 3.217669, 10.602444], [4.346132, 7.273507, 10.606233], [9.560389, -0.277529, 10.576888], [8.98577, 3.780664, 10.588594], [4.633965, 5.277411, 8.532587], [1.150058, 0.557159, 8.534035], [9.239739, 1.758634, 8.533792], [2.897005, 2.915851, 8.608218], [11.056523, 4.077181, 8.535418], [9.62615, -0.33359, 6.56083], [9.042609, 3.847523, 6.562892], [2.543898, 4.891479, 6.557181], [4.867107, 3.260843, 6.561897], [4.346717, 7.274547, 6.285214], [5.218163, 1.179135, 16.847595], [10.989215, 7.055687, 17.170744], [8.288548, 1.195214, 17.140424], [8.059079, 4.048775, 17.173275], [8.133088, 6.82585, 17.142975], [6.694802, 2.625798, 19.211295], [9.573921, -0.26275, 19.234254], [6.651532, 8.448651, 19.22339], [9.598803, 5.497955, 19.170012], [6.659596, -0.285307, 19.21064], [5.808943, 2.926244, 0.044414], [5.806453, 5.816169, 0.047323], [2.905724, 0.028397, 0.058344], [11.019086, 6.978476, 21.227594], [5.801092, 0.020459, 0.047173], [7.270835, 4.407328, 2.107912], [7.285321, 7.257936, 2.101046], [4.321054, 1.4994, 2.101751], [7.231915, -1.456852, 2.098374], [4.346324, 7.278414, 2.028637], [8.701952, 5.828058, 4.354281], [5.786586, 0.103287, 4.080044], [5.879498, 2.939819, 4.082369], [5.720435, 5.820772, 4.077885], [2.90841, -0.055468, 4.074353], [7.258239, 1.51482, 14.597366], [6.667397, 5.531596, 14.920773], [3.16667, 0.835826, 14.600831], [8.453221, 7.838288, 14.596748], [10.694458, 6.056725, 14.664613], [6.366807, 7.515035, 12.652], [8.67638, 5.811552, 12.640698], [5.209556, 1.178952, 12.601082], [7.580254, -0.575668, 12.651715], [6.96419, 3.547489, 12.65266], [5.504085, -0.85421, 10.603549], [10.734811, 6.118027, 10.588767], [7.251999, 1.469909, 10.619493], [6.657777, 5.527837, 10.577184], [3.177213, 0.876734, 10.603095], [7.533194, -0.525302, 8.535308], [6.951173, 3.457008, 8.537481], [6.34013, 7.566977, 8.536749], [8.698171, 5.823048, 8.606245], [5.248906, 1.172929, 8.550294], [6.721739, 5.471283, 6.559301], [3.24138, 0.943614, 6.558644], [5.44531, -0.910818, 6.558147], [10.671785, 6.168269, 6.559245], [7.244982, 1.467062, 6.28743]]}}, {"cell": "Σ5(100) twist boundary with one Bi", "site": "in place of one Ag, 0.3 Å from site 4, 12 neighbours at 3.06–3.11 Å and the next at 4.02", "energy_from_the_grain_eV": -0.53, "k_mesh": [4, 4, 2], "energy_eV": -765196.1230201814, "stress_GPa": [[0.281, -0.012, 0.0088], [-0.012, 0.2905, 0.0225], [0.0088, 0.0225, -0.349]], "total_site_moment_bohr_magnetons": 0.0, "start_made_by": "relaxation in the learned potential PET-OMat", "start_angstrom": {"symbols": ["Ag", "Ag", "Ag", "Ag", "Ag", "Ag", "Ag", "Ag", "Ag", "Ag", "Ag", "Ag", "Ag", "Ag", "Ag", "Ag", "Ag", "Ag", "Ag", "Ag", "Ag", "Ag", "Ag", "Ag", "Ag", "Ag", "Ag", "Ag", "Ag", "Ag", "Ag", "Ag", "Ag", "Ag", "Ag", "Ag", "Ag", "Ag", "Ag", "Ag", "Ag", "Ag", "Ag", "Ag", "Ag", "Ag", "Ag", "Ag", "Ag", "Ag", "Ag", "Ag", "Ag", "Ag", "Ag", "Ag", "Ag", "Ag", "Ag", "Ag", "Ag", "Ag", "Ag", "Ag", "Ag", "Ag", "Ag", "Ag", "Ag", "Ag", "Ag", "Ag", "Ag", "Ag", "Ag", "Ag", "Ag", "Ag", "Ag", "Ag", "Ag", "Ag", "Ag", "Ag", "Ag", "Ag", "Ag", "Ag", "Ag", "Ag", "Ag", "Ag", "Ag", "Bi", "Ag", "Ag", "Ag", "Ag", "Ag", "Ag"], "cell": [[8.707596, -2.902532, 0.0], [2.902532, 8.707596, 0.0], [2.322026, 1.161013, 21.199068]], "positions": [[11.019464, 4.08458, 16.909671], [5.202429, 4.164815, 17.183674], [5.294733, 6.998646, 17.184466], [2.229746, 1.168183, 17.186974], [11.028643, 1.099782, 17.187338], [12.449586, 5.50397, 19.162876], [6.66688, 5.535613, 19.229014], [9.588827, 2.663468, 19.164729], [3.795248, 2.608798, 19.15683], [3.730788, 5.556634, 19.157023], [-0.001591, 0.016215, 0.016174], [8.714145, 0.020768, 0.019431], [8.702477, 2.918831, 0.034498], [5.208614, 4.079936, 21.20682], [2.886614, 5.821852, 0.020141], [1.461141, 1.492665, 2.089957], [10.174678, 1.448782, 2.090221], [10.147443, 4.369813, 2.059176], [4.324691, 4.353016, 2.08068], [7.247111, 1.467642, 2.033049], [2.894201, 2.922135, 4.338643], [2.909267, 5.869406, 4.057711], [11.672566, 5.851172, 4.128403], [8.651724, 0.033596, 4.058468], [8.726651, 2.851548, 4.129323], [4.290262, 7.335702, 14.703575], [9.570982, -0.267879, 14.982173], [9.049539, 3.737554, 14.704389], [11.376796, 2.110511, 14.710837], [4.873869, 3.151543, 14.707707], [9.289403, 1.7232, 12.73881], [2.864055, 2.92594, 12.731], [11.022919, 4.085059, 12.657217], [4.681685, 5.238, 12.737701], [12.76543, 6.454153, 12.737159], [11.336412, 2.03959, 10.675096], [4.920247, 3.205364, 10.672793], [4.356689, 7.280878, 10.698799], [9.580325, -0.251409, 10.656246], [8.999421, 3.768355, 10.671675], [4.713441, 5.23924, 8.554067], [1.076847, 0.604328, 8.557346], [9.28908, 1.838437, 8.558408], [2.899048, 2.921549, 8.665126], [11.16301, 4.021153, 8.63122], [9.651137, -0.198917, 6.591257], [10.150052, 4.398308, 6.045752], [2.677329, 4.873129, 6.590838], [4.847907, 3.137292, 6.590708], [4.346138, 7.275042, 6.33432], [5.2163, 1.178804, 16.913538], [11.005914, 7.066123, 17.185473], [8.19739, 1.191052, 17.18687], [8.037772, 4.071445, 17.182143], [8.127962, 6.905865, 17.184704], [6.646571, 2.601947, 19.157239], [9.567649, -0.270532, 19.235911], [6.687075, 8.46687, 19.164754], [9.599618, 5.512712, 19.162482], [6.634703, -0.250141, 19.164017], [5.791141, 2.918834, 0.020784], [5.799729, 5.825437, 0.016891], [2.896316, 0.029681, 0.036781], [11.014493, 6.981173, 21.221835], [5.788115, 0.029663, 0.016777], [7.239689, 4.378618, 2.058826], [7.254967, 7.282024, 2.058196], [4.323391, 1.495667, 2.090176], [7.254833, -1.435925, 2.048834], [4.345354, 7.273048, 2.032609], [8.70175, 5.824733, 4.036235], [5.769225, 0.090245, 4.127602], [5.842711, 2.908465, 4.056864], [5.725346, 5.79717, 4.128733], [2.878624, -0.027228, 4.057155], [7.193937, 1.528004, 14.705348], [6.668161, 5.535068, 14.978978], [3.242297, 0.832379, 14.710118], [8.469683, 7.913891, 14.707115], [10.676231, 6.059384, 14.704078], [6.380386, 7.529932, 12.728376], [8.663734, 5.827103, 12.727866], [5.210804, 1.177766, 12.662858], [7.574236, -0.56178, 12.726542], [6.965268, 3.538806, 12.727137], [5.497204, -0.840541, 10.667593], [10.75073, 6.136495, 10.670809], [7.25777, 1.473954, 10.697679], [6.65232, 5.520646, 10.652494], [3.163323, 0.896414, 10.672776], [7.596285, -0.420588, 8.620504], [6.899649, 3.361716, 8.621003], [6.24164, 7.627996, 8.619586], [8.707614, 5.821676, 8.334476], [5.209935, 1.107048, 8.567835], [7.274373, 4.378051, 6.042006], [3.113701, 0.969549, 6.590103], [4.350661, -1.45837, 6.04153], [10.124808, 7.272458, 6.041713], [7.248655, 1.471226, 6.334365]]}, "relaxed_by_dft_angstrom": {"symbols": ["Ag", "Ag", "Ag", "Ag", "Ag", "Ag", "Ag", "Ag", "Ag", "Ag", "Ag", "Ag", "Ag", "Ag", "Ag", "Ag", "Ag", "Ag", "Ag", "Ag", "Ag", "Ag", "Ag", "Ag", "Ag", "Ag", "Ag", "Ag", "Ag", "Ag", "Ag", "Ag", "Ag", "Ag", "Ag", "Ag", "Ag", "Ag", "Ag", "Ag", "Ag", "Ag", "Ag", "Ag", "Ag", "Ag", "Ag", "Ag", "Ag", "Ag", "Ag", "Ag", "Ag", "Ag", "Ag", "Ag", "Ag", "Ag", "Ag", "Ag", "Ag", "Ag", "Ag", "Ag", "Ag", "Ag", "Ag", "Ag", "Ag", "Ag", "Ag", "Ag", "Ag", "Ag", "Ag", "Ag", "Ag", "Ag", "Ag", "Ag", "Ag", "Ag", "Ag", "Ag", "Ag", "Ag", "Ag", "Ag", "Ag", "Ag", "Ag", "Ag", "Ag", "Bi", "Ag", "Ag", "Ag", "Ag", "Ag", "Ag"], "cell": [[8.707596, -2.902532, 0.0], [2.902532, 8.707596, 0.0], [2.322026, 1.161013, 21.199068]], "positions": [[11.023612, 4.081763, 16.902526], [5.202378, 4.162669, 17.177627], [5.292541, 7.002296, 17.183642], [2.235786, 1.170986, 17.186354], [11.030734, 1.10482, 17.185838], [12.450385, 5.506997, 19.162111], [6.664057, 5.534505, 19.230281], [9.590242, 2.660946, 19.16635], [3.795064, 2.609976, 19.156048], [3.734498, 5.556427, 19.153881], [-0.001035, 0.01733, 0.015524], [8.716617, 0.01952, 0.020033], [8.705359, 2.916277, 0.028486], [5.206503, 4.080078, 21.209568], [2.886776, 5.822134, 0.021225], [1.460511, 1.48825, 2.090116], [10.169837, 1.447961, 2.090138], [10.148616, 4.369111, 2.054352], [4.32304, 4.355157, 2.077451], [7.248582, 1.468435, 2.028874], [2.894689, 2.922914, 4.344037], [2.907036, 5.865511, 4.055938], [11.671714, 5.849069, 4.130443], [8.652837, 0.030363, 4.056178], [8.725921, 2.849248, 4.132856], [4.29313, 7.333577, 14.705627], [9.571283, -0.261182, 14.988437], [9.050288, 3.736406, 14.71264], [11.385219, 2.108899, 14.712356], [4.874476, 3.145708, 14.709748], [9.293895, 1.729331, 12.743006], [2.863331, 2.923645, 12.734923], [11.023161, 4.089768, 12.660072], [4.686591, 5.233131, 12.739666], [12.75816, 6.455397, 12.741492], [11.335981, 2.038689, 10.674971], [4.918481, 3.204262, 10.672352], [4.356335, 7.280456, 10.699405], [9.579473, -0.251174, 10.659424], [9.005656, 3.771891, 10.669756], [4.719871, 5.237063, 8.553319], [1.069822, 0.606509, 8.553642], [9.290713, 1.845701, 8.554564], [2.896525, 2.922288, 8.666508], [11.163599, 4.027467, 8.628973], [9.651978, -0.199508, 6.586817], [10.145058, 4.399062, 6.047069], [2.679149, 4.874294, 6.590538], [4.849096, 3.136837, 6.590357], [4.345561, 7.275854, 6.330635], [5.216058, 1.178749, 16.907934], [11.007902, 7.067622, 17.185004], [8.195713, 1.196874, 17.18485], [8.04122, 4.071822, 17.183864], [8.12911, 6.908491, 17.1843], [6.643738, 2.604515, 19.156605], [9.568466, -0.269182, 19.237519], [6.687846, 8.466514, 19.168223], [9.600066, 5.511709, 19.159566], [6.636677, -0.249126, 19.16552], [5.788475, 2.917512, 0.021695], [5.800314, 5.82249, 0.017307], [2.896254, 0.030601, 0.036959], [11.013246, 6.98163, 21.223835], [5.786101, 0.032325, 0.016708], [7.241486, 4.374281, 2.053174], [7.252587, 7.282122, 2.056387], [4.324075, 1.495082, 2.09053], [7.253182, -1.43546, 2.042026], [4.345639, 7.274496, 2.029905], [8.701809, 5.82284, 4.03286], [5.769394, 0.091058, 4.127474], [5.837973, 2.909978, 4.054865], [5.723282, 5.79569, 4.128311], [2.880841, -0.022739, 4.058317], [7.196132, 1.526322, 14.707547], [6.668749, 5.532689, 14.98852], [3.232694, 0.830907, 14.710698], [8.464446, 7.91055, 14.710454], [10.675119, 6.063435, 14.711483], [6.380063, 7.524718, 12.731458], [8.666527, 5.824726, 12.724757], [5.206209, 1.172132, 12.664311], [7.570153, -0.558409, 12.7312], [6.969017, 3.53574, 12.730366], [5.4937, -0.843577, 10.667204], [10.749352, 6.143741, 10.67035], [7.259569, 1.47494, 10.699499], [6.65579, 5.515028, 10.653389], [3.159189, 0.894476, 10.67271], [7.59321, -0.414696, 8.614028], [6.906054, 3.361656, 8.616963], [6.239538, 7.62283, 8.613702], [8.706884, 5.828103, 8.348998], [5.208517, 1.102992, 8.573037], [7.274485, 4.380498, 6.039653], [3.117884, 0.969129, 6.590583], [4.352347, -1.462046, 6.036824], [10.123517, 7.270079, 6.040036], [7.24441, 1.469047, 6.330149]]}}, {"cell": "Σ5(100) twist boundary with one Bi", "site": "in place of one Ag, 0.2 Å from site 1, with like sites only 2.71 Å apart, 11 neighbours at 2.80–3.50 Å and the next at 3.83", "energy_from_the_grain_eV": -0.441, "k_mesh": [4, 4, 2], "energy_eV": -765196.0343365977, "stress_GPa": [[0.5144, -0.0721, 0.0194], [-0.0721, 0.5465, -0.1911], [0.0194, -0.1911, -0.3491]], "total_site_moment_bohr_magnetons": 0.0, "start_made_by": "relaxation in the learned potential PET-OMat", "start_angstrom": {"symbols": ["Ag", "Ag", "Ag", "Ag", "Ag", "Ag", "Ag", "Ag", "Ag", "Ag", "Ag", "Ag", "Ag", "Ag", "Ag", "Ag", "Ag", "Ag", "Ag", "Ag", "Ag", "Ag", "Ag", "Ag", "Bi", "Ag", "Ag", "Ag", "Ag", "Ag", "Ag", "Ag", "Ag", "Ag", "Ag", "Ag", "Ag", "Ag", "Ag", "Ag", "Ag", "Ag", "Ag", "Ag", "Ag", "Ag", "Ag", "Ag", "Ag", "Ag", "Ag", "Ag", "Ag", "Ag", "Ag", "Ag", "Ag", "Ag", "Ag", "Ag", "Ag", "Ag", "Ag", "Ag", "Ag", "Ag", "Ag", "Ag", "Ag", "Ag", "Ag", "Ag", "Ag", "Ag", "Ag", "Ag", "Ag", "Ag", "Ag", "Ag", "Ag", "Ag", "Ag", "Ag", "Ag", "Ag", "Ag", "Ag", "Ag", "Ag", "Ag", "Ag", "Ag", "Ag", "Ag", "Ag", "Ag", "Ag", "Ag", "Ag"], "cell": [[8.707596, -2.902532, 0.0], [2.902532, 8.707596, 0.0], [2.322026, 1.161013, 21.199068]], "positions": [[11.015919, 4.045269, 16.884214], [5.219606, 4.090027, 17.173842], [5.292237, 6.906259, 17.159188], [2.227072, 1.076758, 17.13829], [11.047239, 1.03002, 17.122996], [12.461834, 5.415748, 19.135534], [6.688542, 5.457434, 19.1967], [9.596431, 2.573617, 19.125795], [3.788499, 2.523852, 19.115285], [3.728829, 5.468446, 19.130504], [0.001799, -0.077543, -0.018906], [8.704243, -0.082639, -0.004136], [8.707987, 2.821642, 0.010159], [5.203058, 3.983481, 21.163191], [2.901082, 5.730264, -0.021228], [1.426687, 1.375446, 2.076189], [10.210042, 1.295335, 2.041253], [10.169064, 4.283, 2.018776], [4.366867, 4.260339, 1.994497], [7.219846, 1.34246, 1.989675], [2.853021, 2.834752, 4.322381], [3.055551, 5.722168, 4.023325], [11.653388, 5.627859, 4.052683], [8.526875, -0.292594, 4.143129], [8.783094, 2.679762, 4.238575], [4.290361, 7.426134, 14.700286], [9.56284, -0.233136, 14.937037], [9.053323, 3.829576, 14.650399], [11.360444, 2.176071, 14.679853], [4.861819, 3.230898, 14.656386], [9.276971, 1.808216, 12.691771], [2.852503, 3.01569, 12.677812], [11.027804, 4.163539, 12.621183], [4.66836, 5.330602, 12.701744], [12.766053, 6.526694, 12.696049], [11.313053, 2.14784, 10.626031], [4.924611, 3.308858, 10.638893], [4.357425, 7.374915, 10.651781], [9.566423, -0.177149, 10.612075], [8.98537, 3.881252, 10.625392], [4.63436, 5.367385, 8.577269], [1.161789, 0.674952, 8.549718], [9.245768, 1.880908, 8.580493], [2.909037, 3.016238, 8.628393], [11.080201, 4.217534, 8.589692], [9.65788, -0.162659, 6.60385], [9.061716, 4.042825, 6.671231], [2.56868, 5.045334, 6.611402], [4.847638, 3.377301, 6.534458], [4.351748, 7.334378, 6.309856], [5.211656, 1.145169, 16.878748], [11.026213, 6.988612, 17.172676], [8.194103, 1.103416, 17.155883], [8.035321, 3.979578, 17.138394], [8.148864, 6.833256, 17.122451], [6.653762, 2.519634, 19.131904], [9.582003, -0.346887, 19.196111], [6.697725, 8.381231, 19.119239], [9.602698, 5.423646, 19.120761], [6.637923, -0.330778, 19.123504], [5.810274, 2.825693, -0.015492], [5.833355, 5.741357, -0.020616], [2.896665, -0.061852, -0.006375], [11.022747, 6.888357, 21.169411], [5.783697, -0.066396, -0.012209], [7.284859, 4.327962, 2.055699], [7.283143, 7.192757, 2.057716], [4.272502, 1.410399, 2.042692], [7.212762, -1.578709, 2.040537], [4.385561, 7.179102, 1.980218], [8.719555, 5.916729, 4.363312], [5.729243, 0.059804, 4.056307], [5.755533, 2.866963, 4.023113], [5.801074, 5.74692, 4.056414], [2.884566, -0.121702, 4.084509], [7.195871, 1.623314, 14.696228], [6.662603, 5.569379, 14.9373], [3.248647, 0.928458, 14.65265], [8.460534, 7.97923, 14.678603], [10.665802, 6.132505, 14.655068], [6.373883, 7.608142, 12.704744], [8.661977, 5.91342, 12.67418], [5.222238, 1.261935, 12.625931], [7.572711, -0.469417, 12.699935], [6.960347, 3.621398, 12.687875], [5.50052, -0.756927, 10.640502], [10.745458, 6.226174, 10.641475], [7.251131, 1.56648, 10.641242], [6.656377, 5.621042, 10.617601], [3.176266, 0.975256, 10.636152], [7.541017, -0.432983, 8.581463], [6.931383, 3.554382, 8.565878], [6.328667, 7.669179, 8.576042], [8.710821, 5.945126, 8.656621], [5.221495, 1.264831, 8.579345], [6.696899, 5.587573, 6.604849], [3.237875, 1.020488, 6.546092], [5.427004, -0.845997, 6.590319], [10.729213, 6.347677, 6.519274], [7.118537, 1.461725, 6.408255]]}, "relaxed_by_dft_angstrom": {"symbols": ["Ag", "Ag", "Ag", "Ag", "Ag", "Ag", "Ag", "Ag", "Ag", "Ag", "Ag", "Ag", "Ag", "Ag", "Ag", "Ag", "Ag", "Ag", "Ag", "Ag", "Ag", "Ag", "Ag", "Ag", "Bi", "Ag", "Ag", "Ag", "Ag", "Ag", "Ag", "Ag", "Ag", "Ag", "Ag", "Ag", "Ag", "Ag", "Ag", "Ag", "Ag", "Ag", "Ag", "Ag", "Ag", "Ag", "Ag", "Ag", "Ag", "Ag", "Ag", "Ag", "Ag", "Ag", "Ag", "Ag", "Ag", "Ag", "Ag", "Ag", "Ag", "Ag", "Ag", "Ag", "Ag", "Ag", "Ag", "Ag", "Ag", "Ag", "Ag", "Ag", "Ag", "Ag", "Ag", "Ag", "Ag", "Ag", "Ag", "Ag", "Ag", "Ag", "Ag", "Ag", "Ag", "Ag", "Ag", "Ag", "Ag", "Ag", "Ag", "Ag", "Ag", "Ag", "Ag", "Ag", "Ag", "Ag", "Ag", "Ag"], "cell": [[8.707596, -2.902532, 0.0], [2.902532, 8.707596, 0.0], [2.322026, 1.161013, 21.199068]], "positions": [[11.018081, 4.045423, 16.8785], [5.21976, 4.083811, 17.171709], [5.291043, 6.905583, 17.155286], [2.231525, 1.070386, 17.137276], [11.049304, 1.028319, 17.116849], [12.46156, 5.413772, 19.130178], [6.687873, 5.455387, 19.19448], [9.596031, 2.571601, 19.116371], [3.782169, 2.518147, 19.11151], [3.729518, 5.464734, 19.122211], [0.001905, -0.082856, -0.024238], [8.703112, -0.083621, -0.006053], [8.70726, 2.820293, 0.002434], [5.196987, 3.981084, 21.160797], [2.897231, 5.724233, -0.023149], [1.433452, 1.372137, 2.072735], [10.197159, 1.296988, 2.048433], [10.170302, 4.278593, 2.012682], [4.360137, 4.259544, 1.987789], [7.225495, 1.348806, 1.990514], [2.857578, 2.830752, 4.329897], [3.051797, 5.71897, 4.023959], [11.649604, 5.630938, 4.050865], [8.537772, -0.280338, 4.134775], [8.775084, 2.713842, 4.232005], [4.293155, 7.428572, 14.701114], [9.563348, -0.23551, 14.944515], [9.049018, 3.837022, 14.64809], [11.357665, 2.175169, 14.678959], [4.860412, 3.236612, 14.658039], [9.277301, 1.809849, 12.696466], [2.853283, 3.013946, 12.677084], [11.028465, 4.168192, 12.617942], [4.667327, 5.334406, 12.703492], [12.765839, 6.527328, 12.697887], [11.313924, 2.148274, 10.633468], [4.923586, 3.307732, 10.643664], [4.359536, 7.37883, 10.653259], [9.564496, -0.177486, 10.620301], [8.983919, 3.879105, 10.629719], [4.631159, 5.367046, 8.583632], [1.164766, 0.676409, 8.557176], [9.248466, 1.876522, 8.582714], [2.904374, 3.015901, 8.637665], [11.08119, 4.216415, 8.597021], [9.656627, -0.165211, 6.601238], [9.057721, 4.037914, 6.686412], [2.568864, 5.044308, 6.611696], [4.850879, 3.375556, 6.542308], [4.35126, 7.334075, 6.308264], [5.210823, 1.144464, 16.874753], [11.02675, 6.984699, 17.171386], [8.188908, 1.104126, 17.153321], [8.039122, 3.980624, 17.135028], [8.149585, 6.840787, 17.126236], [6.648356, 2.525023, 19.128386], [9.58391, -0.34644, 19.191259], [6.699718, 8.373049, 19.120268], [9.601441, 5.422939, 19.114877], [6.645188, -0.325629, 19.122455], [5.810097, 2.825312, -0.020615], [5.83739, 5.740269, -0.025097], [2.897653, -0.062296, -0.015667], [11.025249, 6.888424, 21.164718], [5.786382, -0.061617, -0.015989], [7.285392, 4.322159, 2.049623], [7.281149, 7.190569, 2.050785], [4.279493, 1.404602, 2.037416], [7.215347, -1.576639, 2.035607], [4.384574, 7.179304, 1.975101], [8.717729, 5.910401, 4.366525], [5.734933, 0.048805, 4.053857], [5.744983, 2.866826, 4.02484], [5.801943, 5.742464, 4.054008], [2.888712, -0.124943, 4.08893], [7.196686, 1.62562, 14.698421], [6.66191, 5.572602, 14.945665], [3.246137, 0.934906, 14.655172], [8.457502, 7.976046, 14.683422], [10.66548, 6.138747, 14.65585], [6.375684, 7.611433, 12.707292], [8.661583, 5.914838, 12.670579], [5.223503, 1.262265, 12.627873], [7.569658, -0.465187, 12.704672], [6.956682, 3.622431, 12.690535], [5.503801, -0.755567, 10.644374], [10.745578, 6.230129, 10.645533], [7.252619, 1.567767, 10.645306], [6.652107, 5.619511, 10.622804], [3.179907, 0.973355, 10.640641], [7.54366, -0.432611, 8.580486], [6.929135, 3.554865, 8.569239], [6.333069, 7.66716, 8.581999], [8.708694, 5.946765, 8.666036], [5.221633, 1.263929, 8.583723], [6.691552, 5.593302, 6.605784], [3.237919, 1.013999, 6.550122], [5.433507, -0.845166, 6.587539], [10.735342, 6.337721, 6.523073], [7.121578, 1.468358, 6.399397]]}}], "run_times": ["r²SCAN equation of state in the DFT code (1 atoms): 14 s on 16 vCPUs (Intel Xeon).", "vibrations with the learned potential PET-OMat (108 atoms): 63 s on 16 vCPUs (Intel Xeon).", "search for sites, and vibrations, with the learned potential PET-OMat, 4 runs (88 to 108 atoms): 100 to 189 s each on 16 vCPUs (AMD EPYC, Intel Xeon).", "r²SCAN relaxation, 14 runs (88 to 108 atoms): 119 to 785 s each on 16 vCPUs (AMD EPYC, Intel Xeon).", "search for the boundary's structure with the learned potential PET-OMat, 3 runs (88 to 100 atoms): 48 to 56 s each on 16 vCPUs (Intel Xeon)."]}